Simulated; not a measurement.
{"material": "Ca in Au at 900 K", "family": "solutes at the grain boundaries of liners, plugs and other chip metals", "design": {"metal": "Au", "solute": "Ca", "kelvin": 900}, "subject": "A solute's segregation to high-angle grain boundaries of a metal", "method": "The DFT code: r²SCAN with PAW at 420 eV and Gaussian smearing of 0.2 eV, extrapolated to none, with spin where the host is Co, and a starting spin on solutes that may keep one. One solute lies in a crystal of 96 to 128 atoms, or at one of three high-angle boundaries in a periodic bicrystal of 80 to 112. The learned potential PET-OMat (or PET-MAD, for Ti, and for O and F in Co, Mo and W) picks up to four sites at each, and DFT relaxes them. The boundaries' widths, the harmonic vibrations and the thermal expansion come from such a potential. White and Coghlan's isotherm combines the sites. Each energy is corrected, from DFT's stress, for the strain that the cell would release if the grain could swell or the boundary widen. The boundary's stiffness is the potential's.", "check_against_measurements": {"summary": "No usable free energy of one solute was found measured in any of these metals, so the checks are on others. On fourteen pairs in Cu, Ni, Al, Pt and Nb, the change between two solutes was 0.28 eV off, against 0.46 for predicting no change, and on ten in Fe it was 0.55 against 0.35, mostly since P and S were 1.1 and 0.7 eV too strong, with nearly every large change in the right direction. The measured values were about 0.6 of ours, so the error grows with the strength. Four pairs in hcp metals were checked, which is too few for a verdict. Ca and Y in Mg (−0.37 and −0.25 eV) were near the −0.32 and −0.27 that we derived from single boundaries' profiles (Mouhib 2024, whose own value from the peak is about −0.16, and Robson 2016). Co and Cr in Zr were too strong by 1.2 and 0.5 eV, against tracer diffusion's −0.07 and 0 (Corvalán Moya 2007), and the cause is unchecked. In an as-grown Ru film, which needn't be at equilibrium, one impurity that segregates in our calculation wasn't enriched at the boundaries (Wang and co-workers). Nothing checks the deepest site or the added volume, and the clean boundaries' energies, which the reports print, failed a check against hot metals, by threefold in W and Mo.", "properties": {"free energy of segregation to the boundaries": {"bar": "unchecked", "least_change_taken_as_resolved": "0.7 eV"}}, "failed": {"a clean boundary's energy": "an error in a change of 0.60 in the logarithm, against a bar of 0.30 and 0.50 for predicting no change"}}, "limits": "Three ordered boundaries stand for a polycrystal's. The sites fill independently, so solutes neither attract nor repel one another, beyond their own images 5 to 10 Å away. Whether the solute would dissolve or precipitate isn't tested. A site is set aside if the boundary rebuilds around it and stays so without the solute. In the small cell one grain can slide about 1 Å towards a solute. Such sites are kept, and their number is rough. A solute with no preference comes out near −0.05 eV, since the sites that are counted can make several monolayers. The boundaries in Ti, hcp Co and Au include twins or other boundaries of low energy, since some that are more general rebuild in the potential. r²SCAN in the DFT code gives hcp Co a fault of −75 mJ/m², against a measured 27 (Korner 1983), and magnetises Pd, which is held nonmagnetic here. The causes are unchecked. A solute with spin starts from one state in each cell, and no lower one is sought. In test cells of non-magnetic metals, of which only Cu's had a grain boundary, other starts lowered none by more than 0.13 eV, except Co in Au (0.7 eV). At the twist boundaries of Ti and hcp Co, the k-mesh lacks some of the cell's symmetry along its long axis, which the DFT code may warn of. The effect wasn't measured.", "values": [{"property": "volume that one dissolved atom adds", "value": 7.262, "unit": "Å³"}, {"property": "free energy of segregation to the boundaries", "value": -0.438, "unit": "eV"}, {"property": "segregation energy at the deepest site that was calculated", "value": -0.592, "unit": "eV"}], "free_energy_of_segregation_eV_by_kelvin": {"400": -0.467, "500": -0.457, "600": -0.448, "700": -0.442, "800": -0.439, "900": -0.438}, "report": "Au is fcc here, with a = 4.124 Å and a bulk modulus of 153 GPa.\nIn the grain, Ca (in place of one Au, 12 neighbours at 2.97 Å and the next at 4.10) changes the volume by +7.26 Å³, or +41% of one Au atom's. The learned potential PET-OMat relaxed that cell, and r²SCAN's forces on it were too small to ask for a further step.\nThe energy to move one Ca from the grain to each site, without vibrations, so that a negative one attracts it. The learned potential PET-OMat picked and first relaxed these sites, and r²SCAN in the DFT code relaxed them further wherever its forces asked for that. A site's number names a place in that clean boundary, and is the same for every solute in this metal. Its count can take in other sites that are nearly alike.\n  Σ9(221) tilt, clean 0.28 J/m² at 0 K:\n    -0.50 eV, counted as 7.8 sites/nm² (in place of one Au, 0.6 Å from site 3, with like sites only 2.92 Å apart, 13 neighbours at 2.83–3.50 Å and the next at 3.81)\n    -0.31 eV, counted as 3.9 sites/nm² (in place of one Au, 0.2 Å from site 10, with like sites only 2.92 Å apart, 12 neighbours at 2.89–3.04 Å and the next at 3.89)\n    -0.25 eV, counted as 3.9 sites/nm² (in place of one Au, 0.3 Å from site 4, with like sites only 2.92 Å apart, 13 neighbours at 2.91–3.70 Å and the next at 4.22)\n  Σ11(113) tilt, clean 0.12 J/m² at 0 K:\n    -0.28 eV, counted as 7.1 sites/nm² (in place of one Au, 0.1 Å from site 3, with like sites only 2.92 Å apart, 12 neighbours at 2.95–3.07 Å and the next at 4.04)\n    -0.09 eV, counted as 14.2 sites/nm² (in place of one Au, 0.2 Å from site 1, with like sites only 2.75 Å apart, 11 neighbours at 2.81–3.04 Å and the next at 3.84)\n    -0.09 eV, counted as 21.3 sites/nm² (in place of one Au, 0.0 Å from site 2, with like sites only 2.92 Å apart, 12 neighbours at 2.92–2.99 Å and the next at 4.03)\n  Σ5(100) twist, clean 0.32 J/m² at 0 K:\n    -0.59 eV, counted as 4.7 sites/nm² (in place of one Au, with the grains slid, 12 neighbours at 3.04–3.09 Å and the next at 3.98)\n    -0.22 eV, counted as 14.1 sites/nm² (in place of one Au, 0.1 Å from site 3, 12 neighbours at 2.91–3.09 Å and the next at 3.88)\n    -0.18 eV, counted as 4.7 sites/nm² (in place of one Au, 0.1 Å from site 4, with like sites only 2.85 Å apart, 12 neighbours at 2.91–3.08 Å and the next at 3.88)\n    Sites set aside, since the metal stayed rebuilt in the potential once the solute was gone: 4.\nTo the three boundaries together, at 900 K and a quarter of a monolayer, the free energy of segregation is -0.44 eV. It would be -0.39 without the vibrations and thermal expansion, which are the learned potential's, on the structures that it relaxed.\nThe isotherm gives every solute a lone atom's energy, even on neighbouring sites. If only every second one could fill where like sites are marked as close, and no site but those listed, the free energy would be -0.37 eV.", "cells": [{"cell": "clean grain", "dft_version": "0.2.0", "k_mesh": [6, 6, 6], "energy_eV": -1421658.4147126144, "stress_GPa": [[-0.0061, 0.0, 0.0], [0.0, -0.0061, 0.0], [0.0, 0.0, -0.0061]], "total_site_moment_bohr_magnetons": 0.0, "start_made_by": "the ideal lattice", "start_angstrom": {"symbols": ["Au", "Au", "Au", "Au", "Au", "Au", "Au", "Au", "Au", "Au", "Au", "Au", "Au", "Au", "Au", "Au", "Au", "Au", "Au", "Au", "Au", "Au", "Au", "Au", "Au", "Au", "Au", "Au", "Au", "Au", "Au", "Au", "Au", "Au", "Au", "Au", "Au", "Au", "Au", "Au", "Au", "Au", "Au", "Au", "Au", "Au", "Au", "Au", "Au", "Au", "Au", "Au", "Au", "Au", "Au", "Au", "Au", "Au", "Au", "Au", "Au", "Au", "Au", "Au", "Au", "Au", "Au", "Au", "Au", "Au", "Au", "Au", "Au", "Au", "Au", "Au", "Au", "Au", "Au", "Au", "Au", "Au", "Au", "Au", "Au", "Au", "Au", "Au", "Au", "Au", "Au", "Au", "Au", "Au", "Au", "Au", "Au", "Au", "Au", "Au", "Au", "Au", "Au", "Au", "Au", "Au", "Au", "Au"], "cell": [[12.3729, 0.0, 0.0], [0.0, 12.3729, 0.0], [0.0, 0.0, 12.3729]], "positions": [[0.0, 0.0, 0.0], [0.0, 2.06215, 2.06215], [2.06215, 0.0, 2.06215], [2.06215, 2.06215, 0.0], [0.0, 0.0, 4.1243], [0.0, 2.06215, 6.18645], [2.06215, 0.0, 6.18645], [2.06215, 2.06215, 4.1243], [0.0, 0.0, 8.2486], [0.0, 2.06215, 10.31075], [2.06215, 0.0, 10.31075], [2.06215, 2.06215, 8.2486], [0.0, 4.1243, 0.0], [0.0, 6.18645, 2.06215], [2.06215, 4.1243, 2.06215], [2.06215, 6.18645, 0.0], [0.0, 4.1243, 4.1243], [0.0, 6.18645, 6.18645], [2.06215, 4.1243, 6.18645], [2.06215, 6.18645, 4.1243], [0.0, 4.1243, 8.2486], [0.0, 6.18645, 10.31075], [2.06215, 4.1243, 10.31075], [2.06215, 6.18645, 8.2486], [0.0, 8.2486, 0.0], [0.0, 10.31075, 2.06215], [2.06215, 8.2486, 2.06215], [2.06215, 10.31075, 0.0], [0.0, 8.2486, 4.1243], [0.0, 10.31075, 6.18645], [2.06215, 8.2486, 6.18645], [2.06215, 10.31075, 4.1243], [0.0, 8.2486, 8.2486], [0.0, 10.31075, 10.31075], [2.06215, 8.2486, 10.31075], [2.06215, 10.31075, 8.2486], [4.1243, 0.0, 0.0], [4.1243, 2.06215, 2.06215], [6.18645, 0.0, 2.06215], [6.18645, 2.06215, 0.0], [4.1243, 0.0, 4.1243], [4.1243, 2.06215, 6.18645], [6.18645, 0.0, 6.18645], [6.18645, 2.06215, 4.1243], [4.1243, 0.0, 8.2486], [4.1243, 2.06215, 10.31075], [6.18645, 0.0, 10.31075], [6.18645, 2.06215, 8.2486], [4.1243, 4.1243, 0.0], [4.1243, 6.18645, 2.06215], [6.18645, 4.1243, 2.06215], [6.18645, 6.18645, 0.0], [4.1243, 4.1243, 4.1243], [4.1243, 6.18645, 6.18645], [6.18645, 4.1243, 6.18645], [6.18645, 6.18645, 4.1243], [4.1243, 4.1243, 8.2486], [4.1243, 6.18645, 10.31075], [6.18645, 4.1243, 10.31075], [6.18645, 6.18645, 8.2486], [4.1243, 8.2486, 0.0], [4.1243, 10.31075, 2.06215], [6.18645, 8.2486, 2.06215], [6.18645, 10.31075, 0.0], [4.1243, 8.2486, 4.1243], [4.1243, 10.31075, 6.18645], [6.18645, 8.2486, 6.18645], [6.18645, 10.31075, 4.1243], [4.1243, 8.2486, 8.2486], [4.1243, 10.31075, 10.31075], [6.18645, 8.2486, 10.31075], [6.18645, 10.31075, 8.2486], [8.2486, 0.0, 0.0], [8.2486, 2.06215, 2.06215], [10.31075, 0.0, 2.06215], [10.31075, 2.06215, 0.0], [8.2486, 0.0, 4.1243], [8.2486, 2.06215, 6.18645], [10.31075, 0.0, 6.18645], [10.31075, 2.06215, 4.1243], [8.2486, 0.0, 8.2486], [8.2486, 2.06215, 10.31075], [10.31075, 0.0, 10.31075], [10.31075, 2.06215, 8.2486], [8.2486, 4.1243, 0.0], [8.2486, 6.18645, 2.06215], [10.31075, 4.1243, 2.06215], [10.31075, 6.18645, 0.0], [8.2486, 4.1243, 4.1243], [8.2486, 6.18645, 6.18645], [10.31075, 4.1243, 6.18645], [10.31075, 6.18645, 4.1243], [8.2486, 4.1243, 8.2486], [8.2486, 6.18645, 10.31075], [10.31075, 4.1243, 10.31075], [10.31075, 6.18645, 8.2486], [8.2486, 8.2486, 0.0], [8.2486, 10.31075, 2.06215], [10.31075, 8.2486, 2.06215], [10.31075, 10.31075, 0.0], [8.2486, 8.2486, 4.1243], [8.2486, 10.31075, 6.18645], [10.31075, 8.2486, 6.18645], [10.31075, 10.31075, 4.1243], [8.2486, 8.2486, 8.2486], [8.2486, 10.31075, 10.31075], [10.31075, 8.2486, 10.31075], [10.31075, 10.31075, 8.2486]]}, "relaxed_by_dft_angstrom": {"symbols": ["Au", "Au", "Au", "Au", "Au", "Au", "Au", "Au", "Au", "Au", "Au", "Au", "Au", "Au", "Au", "Au", "Au", "Au", "Au", "Au", "Au", "Au", "Au", "Au", "Au", "Au", "Au", "Au", "Au", "Au", "Au", "Au", "Au", "Au", "Au", "Au", "Au", "Au", "Au", "Au", "Au", "Au", "Au", "Au", "Au", "Au", "Au", "Au", "Au", "Au", "Au", "Au", "Au", "Au", "Au", "Au", "Au", "Au", "Au", "Au", "Au", "Au", "Au", "Au", "Au", "Au", "Au", "Au", "Au", "Au", "Au", "Au", "Au", "Au", "Au", "Au", "Au", "Au", "Au", "Au", "Au", "Au", "Au", "Au", "Au", "Au", "Au", "Au", "Au", "Au", "Au", "Au", "Au", "Au", "Au", "Au", "Au", "Au", "Au", "Au", "Au", "Au", "Au", "Au", "Au", "Au", "Au", "Au"], "cell": [[12.3729, 0.0, 0.0], [0.0, 12.3729, 0.0], [0.0, 0.0, 12.3729]], "positions": [[0.0, 0.0, 0.0], [0.0, 2.06215, 2.06215], [2.06215, 0.0, 2.06215], [2.06215, 2.06215, 0.0], [0.0, 0.0, 4.1243], [0.0, 2.06215, 6.18645], [2.06215, 0.0, 6.18645], [2.06215, 2.06215, 4.1243], [0.0, 0.0, 8.2486], [0.0, 2.06215, 10.31075], [2.06215, 0.0, 10.31075], [2.06215, 2.06215, 8.2486], [0.0, 4.1243, 0.0], [0.0, 6.18645, 2.06215], [2.06215, 4.1243, 2.06215], [2.06215, 6.18645, 0.0], [0.0, 4.1243, 4.1243], [0.0, 6.18645, 6.18645], [2.06215, 4.1243, 6.18645], [2.06215, 6.18645, 4.1243], [0.0, 4.1243, 8.2486], [0.0, 6.18645, 10.31075], [2.06215, 4.1243, 10.31075], [2.06215, 6.18645, 8.2486], [0.0, 8.2486, 0.0], [0.0, 10.31075, 2.06215], [2.06215, 8.2486, 2.06215], [2.06215, 10.31075, 0.0], [0.0, 8.2486, 4.1243], [0.0, 10.31075, 6.18645], [2.06215, 8.2486, 6.18645], [2.06215, 10.31075, 4.1243], [0.0, 8.2486, 8.2486], [0.0, 10.31075, 10.31075], [2.06215, 8.2486, 10.31075], [2.06215, 10.31075, 8.2486], [4.1243, 0.0, 0.0], [4.1243, 2.06215, 2.06215], [6.18645, 0.0, 2.06215], [6.18645, 2.06215, 0.0], [4.1243, 0.0, 4.1243], [4.1243, 2.06215, 6.18645], [6.18645, 0.0, 6.18645], [6.18645, 2.06215, 4.1243], [4.1243, 0.0, 8.2486], [4.1243, 2.06215, 10.31075], [6.18645, 0.0, 10.31075], [6.18645, 2.06215, 8.2486], [4.1243, 4.1243, 0.0], [4.1243, 6.18645, 2.06215], [6.18645, 4.1243, 2.06215], [6.18645, 6.18645, 0.0], [4.1243, 4.1243, 4.1243], [4.1243, 6.18645, 6.18645], [6.18645, 4.1243, 6.18645], [6.18645, 6.18645, 4.1243], [4.1243, 4.1243, 8.2486], [4.1243, 6.18645, 10.31075], [6.18645, 4.1243, 10.31075], [6.18645, 6.18645, 8.2486], [4.1243, 8.2486, 0.0], [4.1243, 10.31075, 2.06215], [6.18645, 8.2486, 2.06215], [6.18645, 10.31075, 0.0], [4.1243, 8.2486, 4.1243], [4.1243, 10.31075, 6.18645], [6.18645, 8.2486, 6.18645], [6.18645, 10.31075, 4.1243], [4.1243, 8.2486, 8.2486], [4.1243, 10.31075, 10.31075], [6.18645, 8.2486, 10.31075], [6.18645, 10.31075, 8.2486], [8.2486, 0.0, 0.0], [8.2486, 2.06215, 2.06215], [10.31075, 0.0, 2.06215], [10.31075, 2.06215, 0.0], [8.2486, 0.0, 4.1243], [8.2486, 2.06215, 6.18645], [10.31075, 0.0, 6.18645], [10.31075, 2.06215, 4.1243], [8.2486, 0.0, 8.2486], [8.2486, 2.06215, 10.31075], [10.31075, 0.0, 10.31075], [10.31075, 2.06215, 8.2486], [8.2486, 4.1243, 0.0], [8.2486, 6.18645, 2.06215], [10.31075, 4.1243, 2.06215], [10.31075, 6.18645, 0.0], [8.2486, 4.1243, 4.1243], [8.2486, 6.18645, 6.18645], [10.31075, 4.1243, 6.18645], [10.31075, 6.18645, 4.1243], [8.2486, 4.1243, 8.2486], [8.2486, 6.18645, 10.31075], [10.31075, 4.1243, 10.31075], [10.31075, 6.18645, 8.2486], [8.2486, 8.2486, 0.0], [8.2486, 10.31075, 2.06215], [10.31075, 8.2486, 2.06215], [10.31075, 10.31075, 0.0], [8.2486, 8.2486, 4.1243], [8.2486, 10.31075, 6.18645], [10.31075, 8.2486, 6.18645], [10.31075, 10.31075, 4.1243], [8.2486, 8.2486, 8.2486], [8.2486, 10.31075, 10.31075], [10.31075, 8.2486, 10.31075], [10.31075, 10.31075, 8.2486]]}}, {"cell": "grain with one Ca", "site": "in place of one Au, 12 neighbours at 2.97 Å and the next at 4.10", "energy_from_the_grain_eV": 0.0, "k_mesh": [6, 6, 6], "energy_eV": -1410318.6281077259, "stress_GPa": [[-0.5919, -0.0, -0.0], [-0.0, -0.5919, -0.0], [-0.0, -0.0, -0.5919]], "total_site_moment_bohr_magnetons": 0.0, "start_made_by": "relaxation in the learned potential PET-OMat", "start_angstrom": {"symbols": ["Ca", "Au", "Au", "Au", "Au", "Au", "Au", "Au", "Au", "Au", "Au", "Au", "Au", "Au", "Au", "Au", "Au", "Au", "Au", "Au", "Au", "Au", "Au", "Au", "Au", "Au", "Au", "Au", "Au", "Au", "Au", "Au", "Au", "Au", "Au", "Au", "Au", "Au", "Au", "Au", "Au", "Au", "Au", "Au", "Au", "Au", "Au", "Au", "Au", "Au", "Au", "Au", "Au", "Au", "Au", "Au", "Au", "Au", "Au", "Au", "Au", "Au", "Au", "Au", "Au", "Au", "Au", "Au", "Au", "Au", "Au", "Au", "Au", "Au", "Au", "Au", "Au", "Au", "Au", "Au", "Au", "Au", "Au", "Au", "Au", "Au", "Au", "Au", "Au", "Au", "Au", "Au", "Au", "Au", "Au", "Au", "Au", "Au", "Au", "Au", "Au", "Au", "Au", "Au", "Au", "Au", "Au", "Au"], "cell": [[12.3729, 0.0, 0.0], [0.0, 12.3729, 0.0], [0.0, 0.0, 12.3729]], "positions": [[0.001141, 0.002503, 0.005775], [0.001141, 2.100261, 2.103533], [2.098899, 0.002503, 2.103533], [2.098899, 2.100261, 0.005775], [0.001141, 0.002503, 4.100776], [0.001141, 2.054217, 6.192225], [2.052855, 0.002503, 6.192225], [2.070088, 2.07145, 4.140458], [0.001141, 0.002503, 8.283674], [0.001141, 2.100261, 10.280917], [2.098899, 0.002503, 10.280917], [2.070088, 2.07145, 8.243992], [0.001141, 4.097504, 0.005775], [0.001141, 6.188953, 2.057489], [2.070088, 4.137186, 2.074722], [2.052855, 6.188953, 0.005775], [0.001141, 4.153886, 4.157158], [0.001141, 6.188953, 6.192225], [2.068261, 4.127462, 6.192225], [2.068261, 6.188953, 4.130734], [0.001141, 4.153886, 8.227292], [0.001141, 6.188953, 10.326961], [2.070088, 4.137186, 10.309728], [2.068261, 6.188953, 8.253716], [0.001141, 8.280402, 0.005775], [0.001141, 10.277645, 2.103533], [2.070088, 8.24072, 2.074722], [2.098899, 10.277645, 0.005775], [0.001141, 8.22402, 4.157158], [0.001141, 10.323689, 6.192225], [2.068261, 8.250444, 6.192225], [2.070088, 10.306456, 4.140458], [0.001141, 8.22402, 8.227292], [0.001141, 10.277645, 10.280917], [2.070088, 8.24072, 10.309728], [2.070088, 10.306456, 8.243992], [4.096142, 0.002503, 0.005775], [4.135825, 2.07145, 2.074722], [6.187591, 0.002503, 2.057489], [6.187591, 2.054217, 0.005775], [4.152524, 0.002503, 4.157158], [4.1261, 2.069622, 6.192225], [6.187591, 0.002503, 6.192225], [6.187591, 2.069622, 4.130734], [4.152524, 0.002503, 8.227292], [4.135825, 2.07145, 10.309728], [6.187591, 0.002503, 10.326961], [6.187591, 2.069622, 8.253716], [4.152524, 4.153886, 0.005775], [4.1261, 6.188953, 2.072894], [6.187591, 4.127462, 2.072894], [6.187591, 6.188953, 0.005775], [4.128047, 4.129409, 4.132681], [4.127119, 6.188953, 6.192225], [6.187591, 4.128481, 6.192225], [6.187591, 6.188953, 4.131753], [4.128047, 4.129409, 8.251769], [4.1261, 6.188953, 10.311556], [6.187591, 4.127462, 10.311556], [6.187591, 6.188953, 8.252697], [4.152524, 8.22402, 0.005775], [4.135825, 10.306456, 2.074722], [6.187591, 8.250444, 2.072894], [6.187591, 10.323689, 0.005775], [4.128047, 8.248497, 4.132681], [4.1261, 10.308284, 6.192225], [6.187591, 8.249425, 6.192225], [6.187591, 10.308284, 4.130734], [4.128047, 8.248497, 8.251769], [4.135825, 10.306456, 10.309728], [6.187591, 8.250444, 10.311556], [6.187591, 10.308284, 8.253716], [8.279041, 0.002503, 0.005775], [8.239358, 2.07145, 2.074722], [10.276284, 0.002503, 2.103533], [10.276284, 2.100261, 0.005775], [8.222659, 0.002503, 4.157158], [8.249082, 2.069622, 6.192225], [10.322327, 0.002503, 6.192225], [10.305095, 2.07145, 4.140458], [8.222659, 0.002503, 8.227292], [8.239358, 2.07145, 10.309728], [10.276284, 0.002503, 10.280917], [10.305095, 2.07145, 8.243992], [8.222659, 4.153886, 0.005775], [8.249082, 6.188953, 2.072894], [10.305095, 4.137186, 2.074722], [10.322327, 6.188953, 0.005775], [8.247136, 4.129409, 4.132681], [8.248063, 6.188953, 6.192225], [10.306922, 4.127462, 6.192225], [10.306922, 6.188953, 4.130734], [8.247136, 4.129409, 8.251769], [8.249082, 6.188953, 10.311556], [10.305095, 4.137186, 10.309728], [10.306922, 6.188953, 8.253716], [8.222659, 8.22402, 0.005775], [8.239358, 10.306456, 2.074722], [10.305095, 8.24072, 2.074722], [10.276284, 10.277645, 0.005775], [8.247136, 8.248497, 4.132681], [8.249082, 10.308284, 6.192225], [10.306922, 8.250444, 6.192225], [10.305095, 10.306456, 4.140458], [8.247136, 8.248497, 8.251769], [8.239358, 10.306456, 10.309728], [10.305095, 8.24072, 10.309728], [10.305095, 10.306456, 8.243992]]}, "relaxed_by_dft_angstrom": {"symbols": ["Ca", "Au", "Au", "Au", "Au", "Au", "Au", "Au", "Au", "Au", "Au", "Au", "Au", "Au", "Au", "Au", "Au", "Au", "Au", "Au", "Au", "Au", "Au", "Au", "Au", "Au", "Au", "Au", "Au", "Au", "Au", "Au", "Au", "Au", "Au", "Au", "Au", "Au", "Au", "Au", "Au", "Au", "Au", "Au", "Au", "Au", "Au", "Au", "Au", "Au", "Au", "Au", "Au", "Au", "Au", "Au", "Au", "Au", "Au", "Au", "Au", "Au", "Au", "Au", "Au", "Au", "Au", "Au", "Au", "Au", "Au", "Au", "Au", "Au", "Au", "Au", "Au", "Au", "Au", "Au", "Au", "Au", "Au", "Au", "Au", "Au", "Au", "Au", "Au", "Au", "Au", "Au", "Au", "Au", "Au", "Au", "Au", "Au", "Au", "Au", "Au", "Au", "Au", "Au", "Au", "Au", "Au", "Au"], "cell": [[12.3729, 0.0, 0.0], [0.0, 12.3729, 0.0], [0.0, 0.0, 12.3729]], "positions": [[0.001141, 0.002503, 0.005775], [0.001141, 2.100261, 2.103533], [2.098899, 0.002503, 2.103533], [2.098899, 2.100261, 0.005775], [0.001141, 0.002503, 4.100776], [0.001141, 2.054217, 6.192225], [2.052855, 0.002503, 6.192225], [2.070088, 2.07145, 4.140458], [0.001141, 0.002503, 8.283674], [0.001141, 2.100261, 10.280917], [2.098899, 0.002503, 10.280917], [2.070088, 2.07145, 8.243992], [0.001141, 4.097504, 0.005775], [0.001141, 6.188953, 2.057489], [2.070088, 4.137186, 2.074722], [2.052855, 6.188953, 0.005775], [0.001141, 4.153886, 4.157158], [0.001141, 6.188953, 6.192225], [2.06826, 4.127462, 6.192225], [2.06826, 6.188953, 4.130734], [0.001141, 4.153886, 8.227292], [0.001141, 6.188953, 10.326961], [2.070088, 4.137186, 10.309728], [2.06826, 6.188953, 8.253716], [0.001141, 8.280402, 0.005775], [0.001141, 10.277645, 2.103533], [2.070088, 8.24072, 2.074722], [2.098899, 10.277645, 0.005775], [0.001141, 8.22402, 4.157158], [0.001141, 10.323689, 6.192225], [2.06826, 8.250444, 6.192225], [2.070088, 10.306456, 4.140458], [0.001141, 8.22402, 8.227292], [0.001141, 10.277645, 10.280917], [2.070088, 8.24072, 10.309728], [2.070088, 10.306456, 8.243992], [4.096142, 0.002503, 0.005775], [4.135824, 2.07145, 2.074722], [6.187591, 0.002503, 2.057489], [6.187591, 2.054217, 0.005775], [4.152524, 0.002503, 4.157158], [4.1261, 2.069622, 6.192225], [6.187591, 0.002503, 6.192225], [6.187591, 2.069622, 4.130734], [4.152524, 0.002503, 8.227292], [4.135824, 2.07145, 10.309728], [6.187591, 0.002503, 10.326961], [6.187591, 2.069622, 8.253716], [4.152524, 4.153886, 0.005775], [4.1261, 6.188953, 2.072894], [6.187591, 4.127462, 2.072894], [6.187591, 6.188953, 0.005775], [4.128047, 4.129409, 4.132681], [4.127119, 6.188953, 6.192225], [6.187591, 4.128481, 6.192225], [6.187591, 6.188953, 4.131753], [4.128047, 4.129409, 8.251769], [4.1261, 6.188953, 10.311556], [6.187591, 4.127462, 10.311556], [6.187591, 6.188953, 8.252697], [4.152524, 8.22402, 0.005775], [4.135824, 10.306456, 2.074722], [6.187591, 8.250444, 2.072894], [6.187591, 10.323689, 0.005775], [4.128047, 8.248497, 4.132681], [4.1261, 10.308284, 6.192225], [6.187591, 8.249425, 6.192225], [6.187591, 10.308284, 4.130734], [4.128047, 8.248497, 8.251769], [4.135824, 10.306456, 10.309728], [6.187591, 8.250444, 10.311556], [6.187591, 10.308284, 8.253716], [8.27904, 0.002503, 0.005775], [8.239358, 2.07145, 2.074722], [10.276283, 0.002503, 2.103533], [10.276283, 2.100261, 0.005775], [8.222658, 0.002503, 4.157158], [8.249082, 2.069622, 6.192225], [10.322327, 0.002503, 6.192225], [10.305094, 2.07145, 4.140458], [8.222658, 0.002503, 8.227292], [8.239358, 2.07145, 10.309728], [10.276283, 0.002503, 10.280917], [10.305094, 2.07145, 8.243992], [8.222658, 4.153886, 0.005775], [8.249082, 6.188953, 2.072894], [10.305094, 4.137186, 2.074722], [10.322327, 6.188953, 0.005775], [8.247135, 4.129409, 4.132681], [8.248063, 6.188953, 6.192225], [10.306922, 4.127462, 6.192225], [10.306922, 6.188953, 4.130734], [8.247135, 4.129409, 8.251769], [8.249082, 6.188953, 10.311556], [10.305094, 4.137186, 10.309728], [10.306922, 6.188953, 8.253716], [8.222658, 8.22402, 0.005775], [8.239358, 10.306456, 2.074722], [10.305094, 8.24072, 2.074722], [10.276283, 10.277645, 0.005775], [8.247135, 8.248497, 4.132681], [8.249082, 10.308284, 6.192225], [10.306922, 8.250444, 6.192225], [10.305094, 10.306456, 4.140458], [8.247135, 8.248497, 8.251769], [8.239358, 10.306456, 10.309728], [10.305094, 8.24072, 10.309728], [10.305094, 10.306456, 8.243992]]}}, {"cell": "clean Σ9(221) tilt boundary", "k_mesh": [4, 4, 2], "energy_eV": -1263693.6479817806, "stress_GPa": [[1.8215, -0.0, -0.0], [-0.0, 0.8446, -0.0224], [-0.0, -0.0224, 0.1522]], "total_site_moment_bohr_magnetons": 0.0, "start_made_by": "relaxation in the learned potential PET-OMat", "start_angstrom": {"symbols": ["Au", "Au", "Au", "Au", "Au", "Au", "Au", "Au", "Au", "Au", "Au", "Au", "Au", "Au", "Au", "Au", "Au", "Au", "Au", "Au", "Au", "Au", "Au", "Au", "Au", "Au", "Au", "Au", "Au", "Au", "Au", "Au", "Au", "Au", "Au", "Au", "Au", "Au", "Au", "Au", "Au", "Au", "Au", "Au", "Au", "Au", "Au", "Au", "Au", "Au", "Au", "Au", "Au", "Au", "Au", "Au", "Au", "Au", "Au", "Au", "Au", "Au", "Au", "Au", "Au", "Au", "Au", "Au", "Au", "Au", "Au", "Au", "Au", "Au", "Au", "Au", "Au", "Au", "Au", "Au", "Au", "Au", "Au", "Au", "Au", "Au", "Au", "Au", "Au", "Au", "Au", "Au", "Au", "Au", "Au", "Au"], "cell": [[8.748961, -0.0, -0.0], [-0.0, 8.748961, -0.0], [-0.0, 0.874896, 22.723757]], "positions": [[0.733412, 8.960013, 17.651786], [2.191572, 2.654693, 18.190773], [0.733412, 5.008933, 18.8799], [2.191572, 7.443583, 19.701152], [0.733412, 1.157521, 20.371398], [2.191572, 3.588873, 20.951993], [0.733412, 5.997183, 21.730097], [2.191572, 8.419217, 22.417087], [0.733412, 1.274692, 0.333305], [2.191572, 3.696726, 1.020296], [0.733412, 6.105035, 1.798399], [2.191572, 8.536388, 2.378995], [0.733412, 2.250326, 3.049241], [2.191572, 4.684976, 3.870492], [0.733412, 7.039216, 4.559619], [2.191572, 0.733896, 5.098607], [2.191572, 6.579051, 16.989356], [0.733412, 2.227644, 15.759791], [2.191572, 4.598527, 15.063931], [0.733412, 7.06246, 14.569688], [2.191572, 0.665099, 13.858661], [0.733412, 3.07793, 13.030464], [2.191572, 5.591557, 12.386317], [0.733412, 8.031318, 11.790418], [2.191572, 1.662591, 10.959975], [0.733412, 4.102352, 10.364076], [2.191572, 6.615979, 9.719929], [0.733412, 9.02881, 8.891731], [2.191572, 2.631449, 8.180705], [0.733412, 5.095382, 7.686462], [2.191572, 7.466265, 6.990602], [0.733412, 3.114858, 5.761037], [3.649732, 8.960013, 17.651786], [5.107893, 2.654693, 18.190773], [3.649732, 5.008933, 18.8799], [5.107893, 7.443583, 19.701152], [3.649732, 1.157521, 20.371398], [5.107893, 3.588873, 20.951993], [3.649732, 5.997183, 21.730097], [5.107893, 8.419217, 22.417087], [3.649732, 1.274692, 0.333305], [5.107893, 3.696726, 1.020296], [3.649732, 6.105035, 1.798399], [5.107893, 8.536388, 2.378995], [3.649732, 2.250326, 3.049241], [5.107893, 4.684976, 3.870492], [3.649732, 7.039216, 4.559619], [5.107893, 0.733896, 5.098607], [5.107893, 6.579051, 16.989356], [3.649732, 2.227644, 15.759791], [5.107893, 4.598527, 15.063931], [3.649732, 7.06246, 14.569688], [5.107893, 0.665099, 13.858661], [3.649732, 3.07793, 13.030464], [5.107893, 5.591557, 12.386317], [3.649732, 8.031318, 11.790418], [5.107893, 1.662591, 10.959975], [3.649732, 4.102352, 10.364076], [5.107893, 6.615979, 9.719929], [3.649732, 9.02881, 8.891731], [5.107893, 2.631449, 8.180705], [3.649732, 5.095382, 7.686462], [5.107893, 7.466265, 6.990602], [3.649732, 3.114858, 5.761037], [6.566053, 8.960013, 17.651786], [8.024213, 2.654693, 18.190773], [6.566053, 5.008933, 18.8799], [8.024213, 7.443583, 19.701152], [6.566053, 1.157521, 20.371398], [8.024213, 3.588873, 20.951993], [6.566053, 5.997183, 21.730097], [8.024213, 8.419217, 22.417087], [6.566053, 1.274692, 0.333305], [8.024213, 3.696726, 1.020296], [6.566053, 6.105035, 1.798399], [8.024213, 8.536388, 2.378995], [6.566053, 2.250326, 3.049241], [8.024213, 4.684976, 3.870492], [6.566053, 7.039216, 4.559619], [8.024213, 0.733896, 5.098607], [8.024213, 6.579051, 16.989356], [6.566053, 2.227644, 15.759791], [8.024213, 4.598527, 15.063931], [6.566053, 7.06246, 14.569688], [8.024213, 0.665099, 13.858661], [6.566053, 3.07793, 13.030464], [8.024213, 5.591557, 12.386317], [6.566053, 8.031318, 11.790418], [8.024213, 1.662591, 10.959975], [6.566053, 4.102352, 10.364076], [8.024213, 6.615979, 9.719929], [6.566053, 9.02881, 8.891731], [8.024213, 2.631449, 8.180705], [6.566053, 5.095382, 7.686462], [8.024213, 7.466265, 6.990602], [6.566053, 3.114858, 5.761037]]}, "relaxed_by_dft_angstrom": {"symbols": ["Au", "Au", "Au", "Au", "Au", "Au", "Au", "Au", "Au", "Au", "Au", "Au", "Au", "Au", "Au", "Au", "Au", "Au", "Au", "Au", "Au", "Au", "Au", "Au", "Au", "Au", "Au", "Au", "Au", "Au", "Au", "Au", "Au", "Au", "Au", "Au", "Au", "Au", "Au", "Au", "Au", "Au", "Au", "Au", "Au", "Au", "Au", "Au", "Au", "Au", "Au", "Au", "Au", "Au", "Au", "Au", "Au", "Au", "Au", "Au", "Au", "Au", "Au", "Au", "Au", "Au", "Au", "Au", "Au", "Au", "Au", "Au", "Au", "Au", "Au", "Au", "Au", "Au", "Au", "Au", "Au", "Au", "Au", "Au", "Au", "Au", "Au", "Au", "Au", "Au", "Au", "Au", "Au", "Au", "Au", "Au"], "cell": [[8.748961, 0.0, 0.0], [0.0, 8.748961, 0.0], [0.0, 0.874896, 22.723757]], "positions": [[0.733412, 8.955521, 17.629233], [2.191572, 2.656861, 18.177018], [0.733412, 5.007063, 18.882518], [2.191572, 7.455437, 19.694462], [0.733412, 1.166417, 20.348328], [2.191572, 3.591299, 20.96301], [0.733412, 6.002419, 21.722182], [2.191572, 8.431066, 22.413244], [0.733412, 1.262843, 0.337149], [2.191572, 3.69149, 1.02821], [0.733412, 6.10261, 1.787383], [2.191572, 8.527492, 2.402065], [0.733412, 2.238472, 3.055931], [2.191572, 4.686846, 3.867875], [0.733412, 7.037048, 4.573375], [2.191572, 0.738388, 5.12116], [2.191572, 6.568374, 16.993431], [0.733412, 2.22723, 15.748321], [2.191572, 4.59751, 15.075037], [0.733412, 7.068918, 14.577137], [2.191572, 0.666951, 13.856788], [0.733412, 3.088457, 13.025806], [2.191572, 5.590352, 12.39871], [0.733412, 8.030089, 11.785881], [2.191572, 1.66382, 10.964511], [0.733412, 4.103557, 10.351683], [2.191572, 6.605452, 9.724587], [0.733412, 9.026958, 8.893605], [2.191572, 2.624991, 8.173255], [0.733412, 5.096399, 7.675355], [2.191572, 7.466679, 7.002071], [0.733412, 3.125535, 5.756962], [3.649732, 8.955521, 17.629233], [5.107893, 2.656861, 18.177018], [3.649732, 5.007063, 18.882518], [5.107893, 7.455437, 19.694462], [3.649732, 1.166417, 20.348328], [5.107893, 3.591299, 20.96301], [3.649732, 6.002419, 21.722182], [5.107893, 8.431066, 22.413244], [3.649732, 1.262843, 0.337149], [5.107893, 3.69149, 1.02821], [3.649732, 6.10261, 1.787383], [5.107893, 8.527492, 2.402065], [3.649732, 2.238472, 3.055931], [5.107893, 4.686846, 3.867875], [3.649732, 7.037048, 4.573375], [5.107893, 0.738388, 5.12116], [5.107893, 6.568374, 16.993431], [3.649732, 2.22723, 15.748321], [5.107893, 4.59751, 15.075037], [3.649732, 7.068918, 14.577137], [5.107893, 0.666951, 13.856788], [3.649732, 3.088457, 13.025806], [5.107893, 5.590352, 12.39871], [3.649732, 8.030089, 11.785881], [5.107893, 1.66382, 10.964511], [3.649732, 4.103557, 10.351683], [5.107893, 6.605452, 9.724587], [3.649732, 9.026958, 8.893605], [5.107893, 2.624991, 8.173255], [3.649732, 5.096399, 7.675355], [5.107893, 7.466679, 7.002071], [3.649732, 3.125535, 5.756962], [6.566053, 8.955521, 17.629233], [8.024213, 2.656861, 18.177018], [6.566053, 5.007063, 18.882518], [8.024213, 7.455437, 19.694462], [6.566053, 1.166417, 20.348328], [8.024213, 3.591299, 20.96301], [6.566053, 6.002419, 21.722182], [8.024213, 8.431066, 22.413244], [6.566053, 1.262843, 0.337149], [8.024213, 3.69149, 1.02821], [6.566053, 6.10261, 1.787383], [8.024213, 8.527492, 2.402065], [6.566053, 2.238472, 3.055931], [8.024213, 4.686846, 3.867875], [6.566053, 7.037048, 4.573375], [8.024213, 0.738388, 5.12116], [8.024213, 6.568374, 16.993431], [6.566053, 2.22723, 15.748321], [8.024213, 4.59751, 15.075037], [6.566053, 7.068918, 14.577137], [8.024213, 0.666951, 13.856788], [6.566053, 3.088457, 13.025806], [8.024213, 5.590352, 12.39871], [6.566053, 8.030089, 11.785881], [8.024213, 1.66382, 10.964511], [6.566053, 4.103557, 10.351683], [8.024213, 6.605452, 9.724587], [6.566053, 9.026958, 8.893605], [8.024213, 2.624991, 8.173255], [6.566053, 5.096399, 7.675355], [8.024213, 7.466679, 7.002071], [6.566053, 3.125535, 5.756962]]}}, {"cell": "Σ9(221) tilt boundary with one Ca", "site": "in place of one Au, 0.6 Å from site 3, with like sites only 2.92 Å apart, 13 neighbours at 2.83–3.50 Å and the next at 3.81", "energy_from_the_grain_eV": -0.495, "k_mesh": [4, 4, 2], "energy_eV": -1252354.358080566, "stress_GPa": [[1.2608, -0.0, -0.0], [-0.0, 0.1798, 0.1339], [-0.0, 0.1339, -0.4071]], "total_site_moment_bohr_magnetons": 0.0, "start_made_by": "relaxation in the learned potential PET-OMat", "start_angstrom": {"symbols": ["Au", "Au", "Au", "Au", "Au", "Au", "Au", "Au", "Au", "Au", "Au", "Au", "Au", "Au", "Au", "Au", "Au", "Au", "Au", "Au", "Au", "Au", "Au", "Au", "Au", "Au", "Au", "Au", "Au", "Au", "Au", "Au", "Au", "Au", "Au", "Au", "Au", "Au", "Au", "Au", "Au", "Au", "Au", "Au", "Au", "Au", "Au", "Au", "Au", "Au", "Au", "Au", "Au", "Au", "Au", "Au", "Au", "Au", "Au", "Au", "Au", "Au", "Au", "Au", "Au", "Au", "Au", "Au", "Au", "Au", "Au", "Au", "Au", "Au", "Au", "Au", "Au", "Au", "Au", "Ca", "Au", "Au", "Au", "Au", "Au", "Au", "Au", "Au", "Au", "Au", "Au", "Au", "Au", "Au", "Au", "Au"], "cell": [[8.748961, 0.0, 0.0], [0.0, 8.748961, 0.0], [0.0, 0.874896, 22.723757]], "positions": [[0.733993, 8.932224, 17.63787], [2.192933, 2.641927, 18.181714], [0.733125, 4.991783, 18.890216], [2.189051, 7.457761, 19.686905], [0.732811, 1.178998, 20.352227], [2.189635, 3.596305, 20.969997], [0.728421, 6.022912, 21.712511], [2.186831, 8.472151, 22.399255], [0.725152, 1.28689, 0.369534], [2.190086, 3.718879, 0.990435], [0.720111, 6.169131, 1.737658], [2.182309, 8.577317, 2.423359], [0.719223, 2.269749, 3.123638], [2.21336, 4.745032, 3.733338], [0.736074, 7.125663, 4.531261], [2.213234, 0.82756, 5.143902], [2.192924, 6.540583, 16.998119], [0.735339, 2.197945, 15.76514], [2.19208, 4.566648, 15.081868], [0.739161, 7.040707, 14.590957], [2.196185, 0.64115, 13.869828], [0.736183, 3.027614, 13.053119], [2.205369, 5.574892, 12.41895], [0.739862, 8.02832, 11.797712], [2.188988, 1.633403, 10.907204], [0.734135, 4.061832, 10.459422], [2.203273, 6.629343, 9.760137], [0.68926, 8.985449, 8.802181], [2.209225, 2.512745, 8.063645], [0.840939, 5.021857, 7.871077], [2.165458, 7.459576, 6.950906], [0.778355, 3.382105, 5.721161], [3.650676, 8.934812, 17.624573], [5.10842, 2.641927, 18.181714], [3.650676, 4.992775, 18.886658], [5.112302, 7.457761, 19.686905], [3.650676, 1.176492, 20.336908], [5.111718, 3.596305, 20.969997], [3.650676, 6.028544, 21.690651], [5.114522, 8.472151, 22.399255], [3.650676, 1.274733, 0.334312], [5.111267, 3.718879, 0.990435], [3.650676, 6.178568, 1.718392], [5.119044, 8.577317, 2.423359], [3.650676, 2.26834, 3.015987], [5.087993, 4.745032, 3.733338], [3.650676, 7.080238, 4.553391], [5.088119, 0.82756, 5.143902], [5.108429, 6.540583, 16.998119], [3.650676, 2.207477, 15.751192], [5.109273, 4.566648, 15.081868], [3.650676, 7.042492, 14.586266], [5.105168, 0.64115, 13.869828], [3.650676, 3.053236, 13.014148], [5.095983, 5.574892, 12.41895], [3.650676, 8.039023, 11.797691], [5.112365, 1.633403, 10.907204], [3.650676, 4.05872, 10.34288], [5.09808, 6.629343, 9.760137], [3.650676, 8.97282, 8.85669], [5.092128, 2.512745, 8.063645], [3.650676, 5.109543, 7.713121], [5.135895, 7.459576, 6.950906], [3.650676, 3.255528, 5.689054], [6.56736, 8.932224, 17.63787], [8.025157, 2.637332, 18.192803], [6.568228, 4.991783, 18.890216], [8.025157, 7.451512, 19.689239], [6.568542, 1.178998, 20.352227], [8.025157, 3.599205, 20.983725], [6.572932, 6.022912, 21.712511], [8.025157, 8.47798, 22.408223], [6.576201, 1.28689, 0.369534], [8.025157, 3.710476, 1.03942], [6.581242, 6.169131, 1.737658], [8.025157, 8.614843, 2.508465], [6.58213, 2.269749, 3.123638], [8.025157, 4.770854, 3.804403], [6.565279, 7.125663, 4.531261], [8.025157, 0.854534, 5.682008], [8.025157, 6.541244, 16.996346], [6.566014, 2.197945, 15.76514], [8.025157, 4.560297, 15.092958], [6.562192, 7.040707, 14.590957], [8.025157, 0.62819, 13.88127], [6.56517, 3.027614, 13.053119], [8.025157, 5.592712, 12.454853], [6.561491, 8.02832, 11.797712], [8.025157, 1.612897, 10.9382], [6.567217, 4.061832, 10.459422], [8.025157, 6.585996, 9.783211], [6.612093, 8.985449, 8.802181], [8.025157, 2.65454, 8.156747], [6.460414, 5.021857, 7.871077], [8.025157, 7.078821, 6.973352], [6.522998, 3.382105, 5.721161]]}, "relaxed_by_dft_angstrom": {"symbols": ["Au", "Au", "Au", "Au", "Au", "Au", "Au", "Au", "Au", "Au", "Au", "Au", "Au", "Au", "Au", "Au", "Au", "Au", "Au", "Au", "Au", "Au", "Au", "Au", "Au", "Au", "Au", "Au", "Au", "Au", "Au", "Au", "Au", "Au", "Au", "Au", "Au", "Au", "Au", "Au", "Au", "Au", "Au", "Au", "Au", "Au", "Au", "Au", "Au", "Au", "Au", "Au", "Au", "Au", "Au", "Au", "Au", "Au", "Au", "Au", "Au", "Au", "Au", "Au", "Au", "Au", "Au", "Au", "Au", "Au", "Au", "Au", "Au", "Au", "Au", "Au", "Au", "Au", "Au", "Ca", "Au", "Au", "Au", "Au", "Au", "Au", "Au", "Au", "Au", "Au", "Au", "Au", "Au", "Au", "Au", "Au"], "cell": [[8.748961, 0.0, 0.0], [0.0, 8.748961, 0.0], [0.0, 0.874896, 22.723757]], "positions": [[0.734168, 8.935778, 17.638074], [2.193141, 2.643346, 18.18244], [0.733724, 4.993356, 18.886631], [2.188077, 7.458009, 19.68635], [0.733569, 1.178654, 20.35182], [2.190644, 3.598403, 20.962862], [0.728632, 6.021174, 21.712884], [2.187061, 8.47034, 22.394935], [0.72565, 1.295665, 0.360946], [2.189774, 3.727294, 0.990706], [0.720094, 6.167582, 1.740291], [2.182181, 8.578365, 2.404865], [0.717171, 2.270547, 3.119421], [2.212219, 4.742292, 3.74504], [0.732972, 7.124746, 4.529272], [2.211247, 0.808691, 5.118896], [2.193612, 6.545715, 16.996822], [0.736541, 2.200979, 15.766503], [2.191979, 4.56987, 15.079199], [0.738903, 7.042527, 14.592077], [2.194767, 0.643911, 13.872948], [0.736736, 3.033323, 13.055237], [2.205926, 5.575979, 12.41807], [0.738346, 8.026003, 11.802701], [2.18784, 1.636324, 10.916065], [0.735648, 4.070197, 10.45996], [2.202344, 6.625061, 9.757815], [0.685446, 8.985419, 8.82242], [2.210995, 2.506096, 8.072971], [0.845108, 5.01748, 7.863442], [2.162134, 7.4664, 6.954759], [0.782123, 3.362079, 5.725124], [3.650676, 8.938406, 17.625191], [5.108212, 2.643346, 18.18244], [3.650676, 4.995262, 18.883166], [5.113276, 7.458009, 19.68635], [3.650676, 1.17479, 20.339008], [5.110709, 3.598403, 20.962862], [3.650676, 6.028639, 21.691848], [5.114292, 8.47034, 22.394935], [3.650676, 1.289032, 0.328405], [5.111579, 3.727294, 0.990706], [3.650676, 6.179772, 1.724731], [5.119172, 8.578365, 2.404865], [3.650676, 2.271938, 3.011756], [5.089134, 4.742292, 3.74504], [3.650676, 7.062469, 4.558666], [5.090106, 0.808691, 5.118896], [5.10774, 6.545715, 16.996822], [3.650676, 2.211737, 15.752456], [5.109374, 4.56987, 15.079199], [3.650676, 7.044973, 14.586085], [5.106585, 0.643911, 13.872948], [3.650676, 3.051504, 13.011725], [5.095427, 5.575979, 12.41807], [3.650676, 8.037311, 11.803073], [5.113513, 1.636324, 10.916065], [3.650676, 4.062799, 10.33718], [5.099009, 6.625061, 9.757815], [3.650676, 8.964719, 8.877631], [5.090358, 2.506096, 8.072971], [3.650676, 5.108212, 7.699725], [5.139218, 7.4664, 6.954759], [3.650676, 3.232083, 5.69257], [6.567184, 8.935778, 17.638074], [8.025157, 2.640778, 18.190346], [6.567629, 4.993356, 18.886631], [8.025157, 7.450746, 19.688407], [6.567784, 1.178654, 20.35182], [8.025157, 3.60168, 20.977369], [6.572721, 6.021174, 21.712884], [8.025157, 8.474545, 22.399125], [6.575703, 1.295665, 0.360946], [8.025157, 3.713396, 1.039748], [6.581258, 6.167582, 1.740291], [8.025157, 8.612181, 2.482353], [6.584182, 2.270547, 3.119421], [8.025157, 4.768287, 3.814651], [6.56838, 7.124746, 4.529272], [8.025157, 0.851225, 5.678552], [8.025157, 6.547611, 16.998293], [6.564812, 2.200979, 15.766503], [8.025157, 4.562247, 15.100535], [6.56245, 7.042527, 14.592077], [8.025157, 0.632029, 13.884647], [6.564617, 3.033323, 13.055237], [8.025157, 5.590329, 12.464013], [6.563007, 8.026003, 11.802701], [8.025157, 1.6225, 10.950831], [6.565705, 4.070197, 10.45996], [8.025157, 6.57512, 9.78635], [6.615907, 8.985419, 8.82242], [8.025157, 2.657514, 8.16616], [6.456244, 5.01748, 7.863442], [8.025157, 7.084633, 6.979937], [6.51923, 3.362079, 5.725124]]}}, {"cell": "Σ9(221) tilt boundary with one Ca", "site": "in place of one Au, 0.2 Å from site 10, with like sites only 2.92 Å apart, 12 neighbours at 2.89–3.04 Å and the next at 3.89", "energy_from_the_grain_eV": -0.307, "k_mesh": [4, 4, 2], "energy_eV": -1252354.1640156854, "stress_GPa": [[1.2409, -0.0, -0.0], [-0.0, 0.3277, 0.1832], [-0.0, 0.1832, -0.52]], "total_site_moment_bohr_magnetons": 0.0, "start_made_by": "relaxation in the learned potential PET-OMat", "start_angstrom": {"symbols": ["Au", "Au", "Au", "Au", "Au", "Au", "Au", "Au", "Au", "Au", "Au", "Au", "Au", "Au", "Au", "Au", "Au", "Au", "Au", "Au", "Au", "Au", "Au", "Au", "Au", "Au", "Au", "Au", "Au", "Au", "Au", "Au", "Au", "Au", "Au", "Au", "Au", "Au", "Au", "Au", "Au", "Au", "Au", "Au", "Au", "Au", "Au", "Au", "Au", "Au", "Au", "Au", "Au", "Au", "Au", "Au", "Au", "Au", "Au", "Au", "Au", "Au", "Au", "Au", "Au", "Au", "Au", "Au", "Au", "Au", "Au", "Au", "Au", "Au", "Au", "Au", "Au", "Au", "Au", "Au", "Au", "Au", "Au", "Au", "Au", "Au", "Ca", "Au", "Au", "Au", "Au", "Au", "Au", "Au", "Au", "Au"], "cell": [[8.748961, 0.0, 0.0], [0.0, 8.748961, 0.0], [0.0, 0.874896, 22.723757]], "positions": [[0.748938, 8.895609, 17.633926], [2.192134, 2.594211, 18.188507], [0.735937, 4.945113, 18.925059], [2.195395, 7.422165, 19.702895], [0.733463, 1.140137, 20.345488], [2.191936, 3.547654, 20.990609], [0.736459, 5.980766, 21.731852], [2.19248, 8.423383, 22.411586], [0.733882, 1.253793, 0.347637], [2.194461, 3.691443, 1.034374], [0.735732, 6.117105, 1.774575], [2.193048, 8.543841, 2.408723], [0.736321, 2.262169, 3.057583], [2.192046, 4.726779, 3.850337], [0.738079, 7.081259, 4.554881], [2.193195, 0.782747, 5.13214], [2.21945, 6.459057, 17.046013], [0.75675, 2.146714, 15.750205], [2.135426, 4.587491, 15.02128], [0.748139, 7.161293, 14.737906], [2.229076, 0.644653, 13.85486], [0.741435, 3.030979, 13.029217], [2.208193, 5.64903, 12.396237], [0.750266, 8.097608, 11.755139], [2.21133, 1.736909, 10.910366], [0.731537, 4.159852, 10.369148], [2.179491, 6.642605, 9.717777], [0.728924, 9.065978, 8.86398], [2.196357, 2.638333, 8.123962], [0.730871, 5.126964, 7.676845], [2.18836, 7.486374, 6.988516], [0.730972, 3.184236, 5.739735], [3.650677, 8.903123, 17.587888], [5.109219, 2.594211, 18.188507], [3.650677, 4.930771, 18.937895], [5.105958, 7.422165, 19.702895], [3.650677, 1.12532, 20.33527], [5.109417, 3.547654, 20.990609], [3.650677, 5.983371, 21.728545], [5.108873, 8.423383, 22.411586], [3.650677, 1.246988, 0.343592], [5.106892, 3.691443, 1.034374], [3.650677, 6.118364, 1.775222], [5.108305, 8.543841, 2.408723], [3.650677, 2.256354, 3.055243], [5.109307, 4.726779, 3.850337], [3.650677, 7.078561, 4.563336], [5.108158, 0.782747, 5.13214], [5.081903, 6.459057, 17.046013], [3.650677, 2.252279, 15.754326], [5.165927, 4.587491, 15.02128], [3.650677, 7.018647, 14.60487], [5.072277, 0.644653, 13.85486], [3.650677, 3.103264, 13.015314], [5.09316, 5.64903, 12.396237], [3.650677, 8.091378, 11.751577], [5.090023, 1.736909, 10.910366], [3.650677, 4.163393, 10.333307], [5.121862, 6.642605, 9.717777], [3.650677, 9.045834, 8.86629], [5.104996, 2.638333, 8.123962], [3.650677, 5.125895, 7.672079], [5.112993, 7.486374, 6.988516], [3.650677, 3.184832, 5.729161], [6.552415, 8.895609, 17.633926], [8.025157, 2.605737, 18.165078], [6.565416, 4.945113, 18.925059], [8.025157, 7.434299, 19.730723], [6.567891, 1.140137, 20.345488], [8.025157, 3.555257, 20.981928], [6.564894, 5.980766, 21.731852], [8.025157, 8.426266, 22.418541], [6.567471, 1.253793, 0.347637], [8.025157, 3.692763, 1.035119], [6.565621, 6.117105, 1.774575], [8.025157, 8.543287, 2.405668], [6.565032, 2.262169, 3.057583], [8.025157, 4.729224, 3.851616], [6.563274, 7.081259, 4.554881], [8.025157, 0.78905, 5.114205], [8.025157, 6.527851, 17.084562], [6.544603, 2.146714, 15.750205], [8.025157, 4.508509, 15.284529], [6.553214, 7.161293, 14.737906], [8.025157, 0.63264, 13.833902], [6.559918, 3.030979, 13.029217], [8.025157, 5.628179, 12.605638], [6.551087, 8.097608, 11.755139], [8.025157, 1.718859, 10.931569], [6.569816, 4.159852, 10.369148], [8.025157, 6.646123, 9.725682], [6.572429, 9.065978, 8.86398], [8.025157, 2.6654, 8.156252], [6.570482, 5.126964, 7.676845], [8.025157, 7.497353, 6.965988], [6.570381, 3.184236, 5.739735]]}, "relaxed_by_dft_angstrom": {"symbols": ["Au", "Au", "Au", "Au", "Au", "Au", "Au", "Au", "Au", "Au", "Au", "Au", "Au", "Au", "Au", "Au", "Au", "Au", "Au", "Au", "Au", "Au", "Au", "Au", "Au", "Au", "Au", "Au", "Au", "Au", "Au", "Au", "Au", "Au", "Au", "Au", "Au", "Au", "Au", "Au", "Au", "Au", "Au", "Au", "Au", "Au", "Au", "Au", "Au", "Au", "Au", "Au", "Au", "Au", "Au", "Au", "Au", "Au", "Au", "Au", "Au", "Au", "Au", "Au", "Au", "Au", "Au", "Au", "Au", "Au", "Au", "Au", "Au", "Au", "Au", "Au", "Au", "Au", "Au", "Au", "Au", "Au", "Au", "Au", "Au", "Au", "Ca", "Au", "Au", "Au", "Au", "Au", "Au", "Au", "Au", "Au"], "cell": [[8.748961, 0.0, 0.0], [0.0, 8.748961, 0.0], [0.0, 0.874896, 22.723757]], "positions": [[0.748147, 8.900156, 17.63908], [2.192896, 2.600618, 18.187621], [0.735671, 4.947107, 18.92381], [2.194048, 7.424812, 19.702688], [0.734425, 1.138908, 20.356398], [2.190052, 3.550726, 20.991363], [0.735496, 5.981215, 21.733477], [2.193072, 8.421048, 22.412077], [0.733277, 1.256109, 0.351559], [2.194471, 3.694583, 1.032835], [0.736355, 6.115427, 1.78084], [2.193792, 8.541614, 2.404752], [0.738507, 2.260106, 3.059259], [2.192482, 4.722284, 3.852467], [0.737904, 7.075164, 4.55707], [2.192802, 0.774976, 5.130032], [2.221216, 6.463698, 17.042693], [0.75328, 2.151816, 15.752288], [2.136905, 4.592795, 15.016758], [0.743714, 7.171809, 14.74084], [2.227869, 0.64508, 13.854763], [0.741701, 3.042821, 13.030996], [2.209522, 5.648532, 12.390486], [0.753659, 8.095072, 11.75841], [2.207896, 1.738979, 10.903882], [0.728709, 4.162656, 10.376839], [2.178219, 6.641216, 9.717529], [0.72485, 9.066038, 8.860617], [2.199317, 2.628826, 8.117012], [0.730504, 5.120069, 7.684748], [2.188289, 7.481856, 6.989225], [0.729826, 3.178243, 5.740809], [3.650677, 8.907436, 17.594275], [5.108457, 2.600618, 18.187621], [3.650677, 4.933765, 18.938249], [5.107305, 7.424812, 19.702688], [3.650677, 1.130233, 20.339875], [5.111301, 3.550726, 20.991363], [3.650677, 5.983812, 21.725933], [5.108282, 8.421048, 22.412077], [3.650677, 1.250471, 0.342791], [5.106882, 3.694583, 1.032835], [3.650677, 6.116026, 1.776453], [5.107561, 8.541614, 2.404752], [3.650677, 2.251945, 3.052389], [5.108871, 4.722284, 3.852467], [3.650677, 7.072751, 4.565101], [5.108551, 0.774976, 5.130032], [5.080137, 6.463698, 17.042693], [3.650677, 2.253297, 15.754422], [5.164448, 4.592795, 15.016758], [3.650677, 7.019865, 14.602026], [5.073485, 0.64508, 13.854763], [3.650677, 3.095008, 13.010557], [5.091831, 5.648532, 12.390486], [3.650677, 8.091466, 11.752818], [5.093457, 1.738979, 10.903882], [3.650677, 4.161972, 10.329158], [5.123135, 6.641216, 9.717529], [3.650677, 9.03982, 8.869591], [5.102037, 2.628826, 8.117012], [3.650677, 5.120175, 7.670431], [5.113064, 7.481856, 6.989225], [3.650677, 3.176667, 5.725638], [6.553206, 8.900156, 17.63908], [8.025157, 2.60347, 18.173936], [6.565682, 4.947107, 18.92381], [8.025157, 7.432755, 19.727606], [6.566928, 1.138908, 20.356398], [8.025157, 3.555784, 20.983911], [6.565858, 5.981215, 21.733477], [8.025157, 8.419753, 22.421626], [6.568076, 1.256109, 0.351559], [8.025157, 3.693387, 1.037364], [6.564998, 6.115427, 1.78084], [8.025157, 8.542329, 2.4024], [6.562846, 2.260106, 3.059259], [8.025157, 4.724501, 3.853046], [6.563449, 7.075164, 4.55707], [8.025157, 0.782549, 5.108429], [8.025157, 6.523395, 17.080533], [6.548073, 2.151816, 15.752288], [8.025157, 4.514203, 15.260237], [6.55764, 7.171809, 14.74084], [8.025157, 0.64475, 13.824258], [6.559653, 3.042821, 13.030996], [8.025157, 5.641688, 12.594582], [6.547694, 8.095072, 11.75841], [8.025157, 1.720001, 10.933342], [6.572644, 4.162656, 10.376839], [8.025157, 6.648486, 9.727748], [6.576503, 9.066038, 8.860617], [8.025157, 2.667785, 8.157845], [6.57085, 5.120069, 7.684748], [8.025157, 7.493406, 6.964615], [6.571528, 3.178243, 5.740809]]}}, {"cell": "Σ9(221) tilt boundary with one Ca", "site": "in place of one Au, 0.3 Å from site 4, with like sites only 2.92 Å apart, 13 neighbours at 2.91–3.70 Å and the next at 4.22", "energy_from_the_grain_eV": -0.254, "k_mesh": [4, 4, 2], "energy_eV": -1252354.1119634127, "stress_GPa": [[1.2507, -0.0, -0.0], [-0.0, 0.322, 0.1834], [-0.0, 0.1834, -0.5094]], "total_site_moment_bohr_magnetons": 0.0, "start_made_by": "relaxation in the learned potential PET-OMat", "start_angstrom": {"symbols": ["Au", "Au", "Au", "Au", "Au", "Au", "Au", "Au", "Au", "Au", "Au", "Au", "Au", "Au", "Au", "Au", "Au", "Au", "Au", "Au", "Au", "Au", "Au", "Au", "Au", "Au", "Au", "Au", "Ca", "Au", "Au", "Au", "Au", "Au", "Au", "Au", "Au", "Au", "Au", "Au", "Au", "Au", "Au", "Au", "Au", "Au", "Au", "Au", "Au", "Au", "Au", "Au", "Au", "Au", "Au", "Au", "Au", "Au", "Au", "Au", "Au", "Au", "Au", "Au", "Au", "Au", "Au", "Au", "Au", "Au", "Au", "Au", "Au", "Au", "Au", "Au", "Au", "Au", "Au", "Au", "Au", "Au", "Au", "Au", "Au", "Au", "Au", "Au", "Au", "Au", "Au", "Au", "Au", "Au", "Au", "Au"], "cell": [[8.748961, 0.0, 0.0], [0.0, 8.748961, 0.0], [0.0, 0.874896, 22.723757]], "positions": [[0.734495, 8.948, 17.643213], [2.192516, 2.657977, 18.181288], [0.735214, 5.009093, 18.888647], [2.192516, 7.468553, 19.694631], [0.736014, 1.198257, 20.344785], [2.192516, 3.624461, 20.971342], [0.734119, 6.045847, 21.717683], [2.192516, 8.484296, 22.405336], [0.735267, 1.312202, 0.33397], [2.192516, 3.759486, 1.020323], [0.735529, 6.195894, 1.76683], [2.192516, 8.594822, 2.419253], [0.73283, 2.30129, 3.025093], [2.192516, 4.799424, 3.81998], [0.742159, 7.134123, 4.599598], [2.192516, 0.856123, 5.153724], [2.192516, 6.558954, 17.000311], [0.73115, 2.204247, 15.760719], [2.192516, 4.566855, 15.10417], [0.730162, 7.02542, 14.592524], [2.192516, 0.616788, 13.907855], [0.733593, 3.043307, 13.044351], [2.192516, 5.488378, 12.415362], [0.732053, 7.925985, 11.840657], [2.192516, 1.564544, 11.023929], [0.743644, 3.992205, 10.318442], [2.192516, 6.466498, 9.752145], [0.678749, 8.849919, 9.06131], [2.192516, 2.368975, 8.024747], [0.742271, 5.093197, 7.667024], [2.192516, 7.556224, 7.044807], [0.693664, 3.270385, 5.651189], [3.650538, 8.948, 17.643213], [5.109676, 2.658841, 18.182438], [3.649819, 5.009093, 18.888647], [5.108669, 7.470205, 19.698603], [3.649019, 1.198257, 20.344785], [5.108569, 3.624131, 20.968323], [3.650914, 6.045847, 21.717683], [5.103329, 8.496403, 22.403902], [3.649766, 1.312202, 0.33397], [5.109615, 3.756997, 1.01872], [3.649504, 6.195894, 1.76683], [5.106364, 8.610266, 2.429855], [3.652203, 2.30129, 3.025093], [5.133202, 4.821727, 3.788268], [3.642873, 7.134123, 4.599598], [5.099245, 0.82712, 5.181875], [5.107449, 6.561701, 17.005253], [3.653883, 2.204247, 15.760719], [5.112306, 4.568039, 15.112611], [3.654871, 7.02542, 14.592524], [5.107748, 0.63133, 13.87071], [3.65144, 3.043307, 13.044351], [5.116029, 5.511389, 12.433016], [3.65298, 7.925985, 11.840657], [5.105503, 1.615515, 10.985392], [3.641389, 3.992205, 10.318442], [5.141652, 6.462236, 9.765641], [3.706284, 8.849919, 9.06131], [5.119962, 2.572296, 8.103783], [3.642762, 5.093197, 7.667024], [5.116839, 7.496293, 7.017281], [3.691369, 3.270385, 5.651189], [6.566997, 8.946282, 17.64405], [8.024318, 2.658841, 18.182438], [6.566997, 5.011386, 18.88844], [8.025325, 7.470205, 19.698603], [6.566997, 1.198343, 20.346423], [8.025425, 3.624131, 20.968323], [6.566997, 6.044377, 21.715334], [8.030665, 8.496403, 22.403902], [6.566997, 1.315891, 0.336554], [8.024379, 3.756997, 1.01872], [6.566997, 6.218353, 1.731688], [8.02763, 8.610266, 2.429855], [6.566997, 2.300474, 3.04271], [8.000791, 4.821727, 3.788268], [6.566997, 7.159641, 4.575556], [8.034749, 0.82712, 5.181875], [8.026544, 6.561701, 17.005253], [6.566997, 2.196761, 15.758369], [8.021688, 4.568039, 15.112611], [6.566997, 7.043315, 14.594041], [8.026246, 0.63133, 13.87071], [6.566997, 3.046112, 13.042847], [8.017965, 5.511389, 12.433016], [6.566997, 7.9739, 11.804247], [8.028491, 1.615515, 10.985392], [6.566997, 4.002307, 10.339194], [7.992342, 6.462236, 9.765641], [6.566997, 8.987831, 8.934045], [8.014032, 2.572296, 8.103783], [6.566997, 5.104664, 7.662022], [8.017155, 7.496293, 7.017281], [6.566997, 3.231955, 5.689492]]}, "relaxed_by_dft_angstrom": {"symbols": ["Au", "Au", "Au", "Au", "Au", "Au", "Au", "Au", "Au", "Au", "Au", "Au", "Au", "Au", "Au", "Au", "Au", "Au", "Au", "Au", "Au", "Au", "Au", "Au", "Au", "Au", "Au", "Au", "Ca", "Au", "Au", "Au", "Au", "Au", "Au", "Au", "Au", "Au", "Au", "Au", "Au", "Au", "Au", "Au", "Au", "Au", "Au", "Au", "Au", "Au", "Au", "Au", "Au", "Au", "Au", "Au", "Au", "Au", "Au", "Au", "Au", "Au", "Au", "Au", "Au", "Au", "Au", "Au", "Au", "Au", "Au", "Au", "Au", "Au", "Au", "Au", "Au", "Au", "Au", "Au", "Au", "Au", "Au", "Au", "Au", "Au", "Au", "Au", "Au", "Au", "Au", "Au", "Au", "Au", "Au", "Au"], "cell": [[8.748961, 0.0, 0.0], [0.0, 8.748961, 0.0], [0.0, 0.874896, 22.723757]], "positions": [[0.733865, 8.953619, 17.645761], [2.192516, 2.668517, 18.173366], [0.735239, 5.014961, 18.891884], [2.192516, 7.472235, 19.69436], [0.736283, 1.202981, 20.343915], [2.192516, 3.626312, 20.968502], [0.733352, 6.043413, 21.719039], [2.192516, 8.480348, 22.39646], [0.735213, 1.314794, 0.331403], [2.192516, 3.757971, 1.024371], [0.734721, 6.187705, 1.764099], [2.192516, 8.589865, 2.39776], [0.73211, 2.298618, 3.027385], [2.192516, 4.795631, 3.825291], [0.742024, 7.133439, 4.588876], [2.192516, 0.8483, 5.13239], [2.192516, 6.564284, 17.00244], [0.732293, 2.202495, 15.75699], [2.192516, 4.569868, 15.102989], [0.727866, 7.023891, 14.596852], [2.192516, 0.612271, 13.91042], [0.73646, 3.043168, 13.044139], [2.192516, 5.498673, 12.415865], [0.736577, 7.93524, 11.842289], [2.192516, 1.575064, 11.007067], [0.744513, 4.001183, 10.328521], [2.192516, 6.491501, 9.748981], [0.671479, 8.862471, 9.043792], [2.192516, 2.372897, 8.026169], [0.745743, 5.084626, 7.683247], [2.192516, 7.553512, 7.035063], [0.69383, 3.261194, 5.659762], [3.651168, 8.953619, 17.645761], [5.109238, 2.667608, 18.176375], [3.649793, 5.014961, 18.891884], [5.109752, 7.476539, 19.700289], [3.648749, 1.202981, 20.343915], [5.10842, 3.625198, 20.968805], [3.651681, 6.043413, 21.719039], [5.104399, 8.494566, 22.39963], [3.64982, 1.314794, 0.331403], [5.110407, 3.754447, 1.021597], [3.650312, 6.187705, 1.764099], [5.105706, 8.604068, 2.419941], [3.652923, 2.298618, 3.027385], [5.132717, 4.816526, 3.794036], [3.643009, 7.133439, 4.588876], [5.098852, 0.818868, 5.176819], [5.10697, 6.56388, 17.009796], [3.65274, 2.202495, 15.75699], [5.113035, 4.568393, 15.113298], [3.657167, 7.023891, 14.596852], [5.107166, 0.629637, 13.869508], [3.648573, 3.043168, 13.044139], [5.116181, 5.523262, 12.438119], [3.648455, 7.93524, 11.842289], [5.103458, 1.616531, 10.985039], [3.64052, 4.001183, 10.328521], [5.137423, 6.470309, 9.769693], [3.713554, 8.862471, 9.043792], [5.118455, 2.553061, 8.106412], [3.639289, 5.084626, 7.683247], [5.117909, 7.476905, 7.011452], [3.691203, 3.261194, 5.659762], [6.566997, 8.951728, 17.643438], [8.024756, 2.667608, 18.176375], [6.566997, 5.015387, 18.89281], [8.024242, 7.476539, 19.700289], [6.566997, 1.205731, 20.34453], [8.025574, 3.625198, 20.968805], [6.566997, 6.042842, 21.716568], [8.029595, 8.494566, 22.39963], [6.566997, 1.317092, 0.340282], [8.023586, 3.754447, 1.021597], [6.566997, 6.210567, 1.732435], [8.028288, 8.604068, 2.419941], [6.566997, 2.296179, 3.050069], [8.001277, 4.816526, 3.794036], [6.566997, 7.155776, 4.571649], [8.035142, 0.818868, 5.176819], [8.027024, 6.56388, 17.009796], [6.566997, 2.197909, 15.755312], [8.020959, 4.568393, 15.113298], [6.566997, 7.04691, 14.603232], [8.026828, 0.629637, 13.869508], [6.566997, 3.045085, 13.042464], [8.017813, 5.523262, 12.438119], [6.566997, 7.977805, 11.807535], [8.030535, 1.616531, 10.985039], [6.566997, 4.003076, 10.353057], [7.99657, 6.470309, 9.769693], [6.566997, 8.979309, 8.932355], [8.015539, 2.553061, 8.106412], [6.566997, 5.086254, 7.685474], [8.016085, 7.476905, 7.011452], [6.566997, 3.22558, 5.6974]]}}, {"cell": "clean Σ11(113) tilt boundary", "k_mesh": [4, 4, 2], "energy_eV": -1263695.1050534805, "stress_GPa": [[1.6013, 0.0228, -0.0602], [0.0228, 1.009, -0.0839], [-0.0602, -0.0839, 0.1366]], "total_site_moment_bohr_magnetons": 0.0, "start_made_by": "relaxation in the learned potential PET-OMat", "start_angstrom": {"symbols": ["Au", "Au", "Au", "Au", "Au", "Au", "Au", "Au", "Au", "Au", "Au", "Au", "Au", "Au", "Au", "Au", "Au", "Au", "Au", "Au", "Au", "Au", "Au", "Au", "Au", "Au", "Au", "Au", "Au", "Au", "Au", "Au", "Au", "Au", "Au", "Au", "Au", "Au", "Au", "Au", "Au", "Au", "Au", "Au", "Au", "Au", "Au", "Au", "Au", "Au", "Au", "Au", "Au", "Au", "Au", "Au", "Au", "Au", "Au", "Au", "Au", "Au", "Au", "Au", "Au", "Au", "Au", "Au", "Au", "Au", "Au", "Au", "Au", "Au", "Au", "Au", "Au", "Au", "Au", "Au", "Au", "Au", "Au", "Au", "Au", "Au", "Au", "Au", "Au", "Au", "Au", "Au", "Au", "Au", "Au", "Au"], "cell": [[8.748961, 0.0, -0.0], [0.0, 9.672341, 0.0], [-1.45816, 0.322411, 20.203903]], "positions": [[1.474496, 0.889188, 15.903014], [1.472455, 3.501271, 17.052538], [0.012107, 1.27836, 18.371809], [0.009896, 3.880504, 19.562474], [2.925532, 1.340649, 0.649553], [2.923322, 3.942793, 1.840217], [1.462973, 1.719882, 3.159488], [1.460933, 4.331966, 4.309012], [0.013176, 3.117841, 14.535569], [1.46879, 0.89803, 13.159774], [1.469209, 3.515287, 12.022887], [0.009664, 1.307419, 10.686783], [2.925765, 3.913735, 9.525243], [1.46622, 1.705866, 8.18914], [1.466639, 4.323123, 7.052253], [2.922253, 2.103312, 5.676458], [2.932656, 5.725358, 15.903014], [2.930615, 8.337442, 17.052538], [1.470267, 6.114531, 18.371809], [1.468057, 8.716675, 19.562474], [4.383692, 6.17682, 0.649553], [4.381482, 8.778964, 1.840217], [2.921134, 6.556053, 3.159488], [2.919093, 9.168136, 4.309012], [1.471336, 7.954012, 14.535569], [2.92695, 5.734201, 13.159774], [2.927369, 8.351458, 12.022887], [1.467824, 6.143589, 10.686783], [4.383925, 8.749905, 9.525243], [2.92438, 6.542037, 8.18914], [2.924799, 9.159294, 7.052253], [4.380413, 6.939483, 5.676458], [4.390816, 0.889188, 15.903014], [4.388776, 3.501271, 17.052538], [2.928428, 1.27836, 18.371809], [2.926217, 3.880504, 19.562474], [5.841853, 1.340649, 0.649553], [5.839642, 3.942793, 1.840217], [4.379294, 1.719882, 3.159488], [4.377253, 4.331966, 4.309012], [2.929496, 3.117841, 14.535569], [4.38511, 0.89803, 13.159774], [4.385529, 3.515287, 12.022887], [2.925984, 1.307419, 10.686783], [5.842086, 3.913735, 9.525243], [4.382541, 1.705866, 8.18914], [4.382959, 4.323123, 7.052253], [5.838574, 2.103312, 5.676458], [5.848977, 5.725358, 15.903014], [5.846936, 8.337442, 17.052538], [4.386588, 6.114531, 18.371809], [4.384377, 8.716675, 19.562474], [7.300013, 6.17682, 0.649553], [7.297802, 8.778964, 1.840217], [5.837454, 6.556053, 3.159488], [5.835413, 9.168136, 4.309012], [4.387656, 7.954012, 14.535569], [5.84327, 5.734201, 13.159774], [5.843689, 8.351458, 12.022887], [4.384144, 6.143589, 10.686783], [7.300246, 8.749905, 9.525243], [5.840701, 6.542037, 8.18914], [5.84112, 9.159294, 7.052253], [7.296734, 6.939483, 5.676458], [7.307137, 0.889188, 15.903014], [7.305096, 3.501271, 17.052538], [5.844748, 1.27836, 18.371809], [5.842537, 3.880504, 19.562474], [0.009212, 1.340649, 0.649553], [0.007001, 3.942793, 1.840217], [7.295614, 1.719882, 3.159488], [7.293574, 4.331966, 4.309012], [5.845817, 3.117841, 14.535569], [7.301431, 0.89803, 13.159774], [7.30185, 3.515287, 12.022887], [5.842305, 1.307419, 10.686783], [0.009445, 3.913735, 9.525243], [7.298861, 1.705866, 8.18914], [7.29928, 4.323123, 7.052253], [0.005933, 2.103312, 5.676458], [0.016336, 5.725358, 15.903014], [0.014295, 8.337442, 17.052538], [7.302908, 6.114531, 18.371809], [7.300698, 8.716675, 19.562474], [1.467372, 6.17682, 0.649553], [1.465161, 8.778964, 1.840217], [0.004813, 6.556053, 3.159488], [0.002772, 9.168136, 4.309012], [7.303977, 7.954012, 14.535569], [0.010629, 5.734201, 13.159774], [0.011048, 8.351458, 12.022887], [7.300465, 6.143589, 10.686783], [1.467605, 8.749905, 9.525243], [0.00806, 6.542037, 8.18914], [0.008479, 9.159294, 7.052253], [1.464093, 6.939483, 5.676458]]}, "relaxed_by_dft_angstrom": {"symbols": ["Au", "Au", "Au", "Au", "Au", "Au", "Au", "Au", "Au", "Au", "Au", "Au", "Au", "Au", "Au", "Au", "Au", "Au", "Au", "Au", "Au", "Au", "Au", "Au", "Au", "Au", "Au", "Au", "Au", "Au", "Au", "Au", "Au", "Au", "Au", "Au", "Au", "Au", "Au", "Au", "Au", "Au", "Au", "Au", "Au", "Au", "Au", "Au", "Au", "Au", "Au", "Au", "Au", "Au", "Au", "Au", "Au", "Au", "Au", "Au", "Au", "Au", "Au", "Au", "Au", "Au", "Au", "Au", "Au", "Au", "Au", "Au", "Au", "Au", "Au", "Au", "Au", "Au", "Au", "Au", "Au", "Au", "Au", "Au", "Au", "Au", "Au", "Au", "Au", "Au", "Au", "Au", "Au", "Au", "Au", "Au"], "cell": [[8.748961, 0.0, 0.0], [0.0, 9.672341, 0.0], [-1.45816, 0.322411, 20.203903]], "positions": [[1.462733, 0.82337, 15.901835], [1.465332, 3.448402, 17.048125], [0.008065, 1.247848, 18.374719], [0.009498, 3.867455, 19.557189], [2.92593, 1.353698, 0.654838], [2.927363, 3.973306, 1.837307], [1.470097, 1.772751, 3.163901], [1.472696, 4.397784, 4.310191], [0.010022, 3.039723, 14.536268], [1.473554, 0.843399, 13.15572], [1.470501, 3.47619, 12.028495], [0.010741, 1.298794, 10.679949], [2.924688, 3.92236, 9.532078], [1.464928, 1.744964, 8.183531], [1.461875, 4.377754, 7.056307], [2.925407, 2.181431, 5.675758], [2.920893, 5.65954, 15.901835], [2.923492, 8.284573, 17.048125], [1.466226, 6.084018, 18.374719], [1.467659, 8.703626, 19.557189], [4.384091, 6.189869, 0.654838], [4.385524, 8.809476, 1.837307], [2.928257, 6.608922, 3.163901], [2.930856, 9.233954, 4.310191], [1.468182, 7.875893, 14.536268], [2.931714, 5.67957, 13.15572], [2.928662, 8.31236, 12.028495], [1.468901, 6.134964, 10.679949], [4.382848, 8.75853, 9.532078], [2.923088, 6.581134, 8.183531], [2.920035, 9.213925, 7.056307], [4.383567, 7.017601, 5.675758], [4.379053, 0.82337, 15.901835], [4.381652, 3.448402, 17.048125], [2.924386, 1.247848, 18.374719], [2.925819, 3.867455, 19.557189], [5.842251, 1.353698, 0.654838], [5.843684, 3.973306, 1.837307], [4.386417, 1.772751, 3.163901], [4.389017, 4.397784, 4.310191], [2.926343, 3.039723, 14.536268], [4.389874, 0.843399, 13.15572], [4.386822, 3.47619, 12.028495], [2.927061, 1.298794, 10.679949], [5.841008, 3.92236, 9.532078], [4.381248, 1.744964, 8.183531], [4.378195, 4.377754, 7.056307], [5.841727, 2.181431, 5.675758], [5.837213, 5.65954, 15.901835], [5.839812, 8.284573, 17.048125], [4.382546, 6.084018, 18.374719], [4.383979, 8.703626, 19.557189], [7.300411, 6.189869, 0.654838], [7.301844, 8.809476, 1.837307], [5.844578, 6.608922, 3.163901], [5.847177, 9.233954, 4.310191], [4.384503, 7.875893, 14.536268], [5.848035, 5.67957, 13.15572], [5.844982, 8.31236, 12.028495], [4.385221, 6.134964, 10.679949], [7.299168, 8.75853, 9.532078], [5.839408, 6.581134, 8.183531], [5.836355, 9.213925, 7.056307], [7.299887, 7.017601, 5.675758], [7.295373, 0.82337, 15.901835], [7.297973, 3.448402, 17.048125], [5.840706, 1.247848, 18.374719], [5.842139, 3.867455, 19.557189], [0.00961, 1.353698, 0.654838], [0.011043, 3.973306, 1.837307], [7.302738, 1.772751, 3.163901], [7.305337, 4.397784, 4.310191], [5.842663, 3.039723, 14.536268], [7.306195, 0.843399, 13.15572], [7.303142, 3.47619, 12.028495], [5.843382, 1.298794, 10.679949], [0.008368, 3.92236, 9.532078], [7.297568, 1.744964, 8.183531], [7.294516, 4.377754, 7.056307], [0.009086, 2.181431, 5.675758], [0.004572, 5.65954, 15.901835], [0.007172, 8.284573, 17.048125], [7.298866, 6.084018, 18.374719], [7.300299, 8.703626, 19.557189], [1.46777, 6.189869, 0.654838], [1.469203, 8.809476, 1.837307], [0.011937, 6.608922, 3.163901], [0.014536, 9.233954, 4.310191], [7.300823, 7.875893, 14.536268], [0.015394, 5.67957, 13.15572], [0.012341, 8.31236, 12.028495], [7.301542, 6.134964, 10.679949], [1.466528, 8.75853, 9.532078], [0.006767, 6.581134, 8.183531], [0.003715, 9.213925, 7.056307], [1.467247, 7.017601, 5.675758]]}}, {"cell": "Σ11(113) tilt boundary with one Ca", "site": "in place of one Au, 0.1 Å from site 3, with like sites only 2.92 Å apart, 12 neighbours at 2.95–3.07 Å and the next at 4.04", "energy_from_the_grain_eV": -0.278, "k_mesh": [4, 4, 2], "energy_eV": -1252355.59121543, "stress_GPa": [[1.0177, 0.019, -0.051], [0.019, 0.4226, -0.0723], [-0.051, -0.0723, -0.5818]], "total_site_moment_bohr_magnetons": 0.0, "start_made_by": "relaxation in the learned potential PET-OMat", "start_angstrom": {"symbols": ["Au", "Au", "Au", "Au", "Au", "Au", "Au", "Au", "Au", "Au", "Au", "Au", "Au", "Au", "Au", "Au", "Au", "Au", "Au", "Au", "Au", "Au", "Au", "Au", "Au", "Au", "Au", "Au", "Au", "Au", "Au", "Ca", "Au", "Au", "Au", "Au", "Au", "Au", "Au", "Au", "Au", "Au", "Au", "Au", "Au", "Au", "Au", "Au", "Au", "Au", "Au", "Au", "Au", "Au", "Au", "Au", "Au", "Au", "Au", "Au", "Au", "Au", "Au", "Au", "Au", "Au", "Au", "Au", "Au", "Au", "Au", "Au", "Au", "Au", "Au", "Au", "Au", "Au", "Au", "Au", "Au", "Au", "Au", "Au", "Au", "Au", "Au", "Au", "Au", "Au", "Au", "Au", "Au", "Au", "Au", "Au"], "cell": [[8.748961, 0.0, 0.0], [0.0, 9.672341, 0.0], [-1.45816, 0.322411, 20.203903]], "positions": [[1.462396, 0.790726, 15.902942], [1.465067, 3.410173, 17.051069], [0.009671, 1.231632, 18.376808], [0.008057, 3.852941, 19.552832], [2.922613, 1.337306, 0.65554], [2.922183, 3.970159, 1.818438], [1.465682, 1.862573, 3.165837], [1.490768, 4.505251, 4.318439], [0.007281, 3.008892, 14.545797], [1.471638, 0.822742, 13.15867], [1.470162, 3.457087, 12.042638], [0.012011, 1.318881, 10.6802], [2.923319, 3.91523, 9.557812], [1.458804, 1.830436, 8.193681], [1.485947, 4.47807, 7.05649], [2.921784, 2.190514, 5.682126], [2.91591, 5.624966, 15.911432], [2.922761, 8.255278, 17.051346], [1.468771, 6.05836, 18.369696], [1.47031, 8.691193, 19.557233], [4.385212, 6.156663, 0.615768], [4.387795, 8.775366, 1.836935], [2.920002, 6.623428, 3.094127], [2.911735, 9.265109, 4.306667], [1.467097, 7.852784, 14.548118], [2.935571, 5.650347, 13.17787], [2.930004, 8.289942, 12.041193], [1.45823, 6.133337, 10.741063], [4.384094, 8.724298, 9.542239], [2.918584, 6.592982, 8.259053], [2.896318, 9.243684, 7.072926], [4.385684, 6.95198, 5.676525], [4.378034, 0.790046, 15.903951], [4.378926, 3.413361, 17.049663], [2.92574, 1.217702, 18.375672], [2.927758, 3.830923, 19.551826], [5.847462, 1.338066, 0.655504], [5.851083, 3.970053, 1.820673], [4.389829, 1.718651, 3.132955], [4.387035, 4.3206, 4.276027], [2.925014, 3.005065, 14.543119], [4.388408, 0.812204, 13.160704], [4.388582, 3.440936, 12.043767], [2.924659, 1.278008, 10.688972], [5.848941, 3.916561, 9.558618], [4.382977, 1.695947, 8.223311], [4.382676, 4.308116, 7.094476], [5.847623, 2.191642, 5.68074], [5.828977, 5.628375, 15.90413], [5.838136, 8.262154, 17.048695], [4.382946, 6.058368, 18.363757], [4.385123, 8.691009, 19.555075], [7.315979, 6.196947, 0.600286], [7.31501, 8.838476, 1.830439], [5.855931, 6.624893, 3.092685], [5.874398, 9.264321, 4.3063], [4.382684, 7.846598, 14.544166], [5.850135, 5.65027, 13.172937], [5.844709, 8.290516, 12.038931], [4.38823, 6.100007, 10.724362], [7.311943, 8.776531, 9.550995], [5.851056, 6.593356, 8.256815], [5.858487, 9.244805, 7.072295], [7.328006, 7.138592, 5.680384], [7.295272, 0.795402, 15.90493], [7.29489, 3.417282, 17.051136], [5.841202, 1.23175, 18.375357], [5.84575, 3.852826, 19.553425], [0.009984, 1.378981, 0.664011], [0.012182, 4.030364, 1.839852], [7.313949, 1.862684, 3.166495], [7.283986, 4.505899, 4.318971], [5.840064, 3.007015, 14.544153], [7.303774, 0.822325, 13.159958], [7.307576, 3.45676, 12.042166], [5.848566, 1.278776, 10.688331], [0.012145, 3.971978, 9.538664], [7.306378, 1.83122, 8.192412], [7.280295, 4.479022, 7.05725], [0.010819, 2.317686, 5.680734], [0.006795, 5.629126, 15.922895], [0.006858, 8.264129, 17.052774], [7.296158, 6.067805, 18.346595], [7.302104, 8.713573, 19.547645], [1.452084, 6.196915, 0.601979], [1.459122, 8.837821, 1.830957], [0.01303, 6.679816, 3.142339], [0.019538, 9.345684, 4.307205], [7.298916, 7.852572, 14.546361], [0.017349, 5.653089, 13.19793], [0.012618, 8.304781, 12.050695], [7.320997, 6.134284, 10.737914], [1.45637, 8.776339, 9.552096], [0.011448, 6.644481, 8.211858], [0.003062, 9.321412, 7.074495], [1.441056, 7.138382, 5.680729]]}, "relaxed_by_dft_angstrom": {"symbols": ["Au", "Au", "Au", "Au", "Au", "Au", "Au", "Au", "Au", "Au", "Au", "Au", "Au", "Au", "Au", "Au", "Au", "Au", "Au", "Au", "Au", "Au", "Au", "Au", "Au", "Au", "Au", "Au", "Au", "Au", "Au", "Ca", "Au", "Au", "Au", "Au", "Au", "Au", "Au", "Au", "Au", "Au", "Au", "Au", "Au", "Au", "Au", "Au", "Au", "Au", "Au", "Au", "Au", "Au", "Au", "Au", "Au", "Au", "Au", "Au", "Au", "Au", "Au", "Au", "Au", "Au", "Au", "Au", "Au", "Au", "Au", "Au", "Au", "Au", "Au", "Au", "Au", "Au", "Au", "Au", "Au", "Au", "Au", "Au", "Au", "Au", "Au", "Au", "Au", "Au", "Au", "Au", "Au", "Au", "Au", "Au"], "cell": [[8.748961, 0.0, 0.0], [0.0, 9.672341, 0.0], [-1.45816, 0.322411, 20.203903]], "positions": [[1.464767, 0.791333, 15.906153], [1.465959, 3.413577, 17.05368], [0.0071, 1.231408, 18.378823], [0.00652, 3.86252, 19.552236], [2.924795, 1.354086, 0.65334], [2.925315, 3.983594, 1.818823], [1.464721, 1.851032, 3.158578], [1.492492, 4.48009, 4.315455], [0.010798, 3.008063, 14.546594], [1.471941, 0.826356, 13.159923], [1.47025, 3.464348, 12.041859], [0.011912, 1.31734, 10.683199], [2.924724, 3.928246, 9.556311], [1.460994, 1.818241, 8.195455], [1.482478, 4.452868, 7.055495], [2.925079, 2.182338, 5.681576], [2.919003, 5.624713, 15.910034], [2.923572, 8.256834, 17.053045], [1.467766, 6.068932, 18.368605], [1.470127, 8.702568, 19.563169], [4.385689, 6.177523, 0.622146], [4.386404, 8.792053, 1.846579], [2.921102, 6.624457, 3.106223], [2.909923, 9.25877, 4.310044], [1.469732, 7.854986, 14.544671], [2.935133, 5.661993, 13.17392], [2.931753, 8.304268, 12.034722], [1.458832, 6.138159, 10.736149], [4.3845, 8.743484, 9.533067], [2.91692, 6.59216, 8.249461], [2.902533, 9.237072, 7.069813], [4.385709, 6.940371, 5.680287], [4.379934, 0.790094, 15.907112], [4.380373, 3.414391, 17.053285], [2.924119, 1.226221, 18.375212], [2.925182, 3.850658, 19.549021], [5.845798, 1.351712, 0.650575], [5.847397, 3.981999, 1.818724], [4.387917, 1.729544, 3.131599], [4.389979, 4.326888, 4.279634], [2.927374, 3.010671, 14.541932], [4.388886, 0.82206, 13.16298], [4.388014, 3.456026, 12.044995], [2.924353, 1.294526, 10.692911], [5.845294, 3.927207, 9.557436], [4.383277, 1.706514, 8.223579], [4.382011, 4.317805, 7.090418], [5.846318, 2.182208, 5.680897], [5.829222, 5.623145, 15.903555], [5.838567, 8.258302, 17.050045], [4.381247, 6.067728, 18.365298], [4.381454, 8.701234, 19.561607], [7.312497, 6.201012, 0.608273], [7.311995, 8.839621, 1.833041], [5.853897, 6.623947, 3.107649], [5.86744, 9.257895, 4.3116], [4.384837, 7.852246, 14.542261], [5.850404, 5.660445, 13.170666], [5.842821, 8.30441, 12.033595], [4.385879, 6.119667, 10.721519], [7.311316, 8.77848, 9.550533], [5.849794, 6.591688, 8.251463], [5.86276, 9.238065, 7.071483], [7.328942, 7.103391, 5.682344], [7.296774, 0.789921, 15.905904], [7.296252, 3.413981, 17.051161], [5.841847, 1.230637, 18.377313], [5.842839, 3.860641, 19.551935], [0.010385, 1.379546, 0.659805], [0.01127, 4.027404, 1.835608], [7.309163, 1.850107, 3.160525], [7.287844, 4.480023, 4.316247], [5.842209, 3.008864, 14.543891], [7.305918, 0.825225, 13.159895], [7.306326, 3.462255, 12.041205], [5.846394, 1.293912, 10.690444], [0.011173, 3.968828, 9.539972], [7.308023, 1.819371, 8.196807], [7.279722, 4.453623, 7.056087], [0.011204, 2.277339, 5.678204], [0.009045, 5.625053, 15.919784], [0.009198, 8.26141, 17.051845], [7.295297, 6.065771, 18.34583], [7.299799, 8.706848, 19.55203], [1.45567, 6.201203, 0.607934], [1.460875, 8.839101, 1.832269], [0.011938, 6.662623, 3.142719], [0.015023, 9.321645, 4.306943], [7.300568, 7.851495, 14.545042], [0.016392, 5.651421, 13.19409], [0.012678, 8.303654, 12.047174], [7.315194, 6.137323, 10.73486], [1.458955, 8.779088, 9.549666], [0.01006, 6.625951, 8.213372], [0.007873, 9.295294, 7.072731], [1.442547, 7.102471, 5.680083]]}}, {"cell": "Σ11(113) tilt boundary with one Ca", "site": "in place of one Au, 0.2 Å from site 1, with like sites only 2.75 Å apart, 11 neighbours at 2.81–3.04 Å and the next at 3.84", "energy_from_the_grain_eV": -0.09, "k_mesh": [4, 4, 2], "energy_eV": -1252355.4076955852, "stress_GPa": [[0.9344, 0.008, -0.0523], [0.008, 0.0842, 0.0669], [-0.0523, 0.0669, -0.4985]], "total_site_moment_bohr_magnetons": 0.0, "start_made_by": "relaxation in the learned potential PET-OMat", "start_angstrom": {"symbols": ["Au", "Au", "Au", "Au", "Au", "Au", "Au", "Au", "Au", "Au", "Au", "Au", "Au", "Au", "Au", "Au", "Au", "Au", "Au", "Au", "Au", "Au", "Au", "Au", "Au", "Au", "Au", "Au", "Au", "Au", "Au", "Au", "Au", "Au", "Au", "Au", "Au", "Au", "Au", "Au", "Au", "Au", "Au", "Au", "Au", "Au", "Au", "Au", "Au", "Au", "Au", "Au", "Au", "Au", "Au", "Au", "Au", "Au", "Au", "Au", "Au", "Au", "Au", "Au", "Au", "Au", "Au", "Au", "Au", "Au", "Au", "Ca", "Au", "Au", "Au", "Au", "Au", "Au", "Au", "Au", "Au", "Au", "Au", "Au", "Au", "Au", "Au", "Au", "Au", "Au", "Au", "Au", "Au", "Au", "Au", "Au"], "cell": [[8.748961, 0.0, 0.0], [0.0, 9.672341, 0.0], [-1.45816, 0.322411, 20.203903]], "positions": [[1.454459, 0.774614, 15.91207], [1.45994, 3.420254, 17.023239], [0.004305, 1.255161, 18.371386], [0.011014, 3.910918, 19.518809], [2.927473, 1.459461, 0.629906], [2.930702, 4.07262, 1.788102], [1.469708, 1.898061, 3.165018], [1.510674, 4.501323, 4.26972], [0.00053, 2.97486, 14.548559], [1.473914, 0.761316, 13.172814], [1.493859, 3.402833, 12.079884], [0.016592, 1.191662, 10.716024], [2.928055, 3.896305, 9.507679], [1.487524, 1.732507, 8.223079], [1.419201, 4.362652, 7.02417], [2.930484, 2.238093, 5.688081], [2.914285, 5.621603, 15.900311], [2.920449, 8.256848, 17.046724], [1.463244, 6.09812, 18.35913], [1.467488, 8.747144, 19.542527], [4.382416, 6.266742, 0.630857], [4.375935, 8.94783, 1.804878], [2.932155, 6.751324, 3.115903], [2.940832, 9.3422, 4.302942], [1.46306, 7.816615, 14.53761], [2.934441, 5.629943, 13.154357], [2.929187, 8.245615, 12.024575], [1.477179, 6.082171, 10.667495], [4.369787, 8.694024, 9.532316], [2.927, 6.532042, 8.136817], [2.918818, 9.201291, 7.044761], [4.401639, 7.040836, 5.643392], [4.371902, 0.778819, 15.912764], [4.381187, 3.424435, 17.05056], [2.923387, 1.255868, 18.370892], [2.925245, 3.911207, 19.517251], [5.846021, 1.435354, 0.643238], [5.853186, 4.070031, 1.844935], [4.401351, 1.897745, 3.164544], [4.360072, 4.500998, 4.269564], [2.929123, 2.982569, 14.555107], [4.39284, 0.759789, 13.17226], [4.370447, 3.401737, 12.078277], [2.928139, 1.247872, 10.706794], [5.788015, 3.829002, 9.648544], [4.361772, 1.731431, 8.223704], [4.428592, 4.361607, 7.024085], [5.845171, 2.186931, 5.727238], [5.828758, 5.618007, 15.901384], [5.834304, 8.257454, 17.049374], [4.385118, 6.097395, 18.371747], [4.385121, 8.740234, 19.552629], [7.301338, 6.24231, 0.655873], [7.30584, 8.891782, 1.813776], [5.832759, 6.752686, 3.130404], [5.836961, 9.364898, 4.294327], [4.380692, 7.815872, 14.53926], [5.850256, 5.608814, 13.153964], [5.84681, 8.222593, 12.028333], [4.384739, 6.08095, 10.66843], [7.300808, 8.660905, 9.529192], [5.848889, 6.547541, 8.14913], [5.776343, 9.230234, 7.085429], [7.303158, 7.307351, 5.666505], [7.285769, 0.777333, 15.915978], [7.291451, 3.425924, 17.053756], [5.838121, 1.253882, 18.378225], [5.841467, 3.901993, 19.556325], [0.009732, 1.434937, 0.643471], [0.006428, 4.06955, 1.845266], [7.309386, 1.880851, 3.156457], [7.310091, 4.563447, 4.505854], [5.84392, 2.976701, 14.557594], [7.306941, 0.750382, 13.177509], [7.30345, 3.384742, 12.070598], [5.84038, 1.190485, 10.715326], [0.068649, 3.829804, 9.650747], [7.299543, 1.638942, 8.263067], [7.299786, 4.273125, 7.323227], [0.013363, 2.189719, 5.725616], [-0.003947, 5.618225, 15.897709], [-3.4e-05, 8.255455, 17.046261], [7.291441, 6.097435, 18.371739], [7.298967, 8.739477, 19.552671], [1.470666, 6.26592, 0.631094], [1.487098, 8.947542, 1.805526], [0.030445, 6.752654, 3.130376], [0.044189, 9.365036, 4.294425], [7.295678, 7.806025, 14.540692], [0.018182, 5.608806, 13.151172], [0.011679, 8.22358, 12.027659], [7.304497, 6.045019, 10.664635], [1.48246, 8.695415, 9.531991], [0.005536, 6.548732, 8.149838], [0.062096, 9.232189, 7.084944], [1.454183, 7.040858, 5.643657]]}, "relaxed_by_dft_angstrom": {"symbols": ["Au", "Au", "Au", "Au", "Au", "Au", "Au", "Au", "Au", "Au", "Au", "Au", "Au", "Au", "Au", "Au", "Au", "Au", "Au", "Au", "Au", "Au", "Au", "Au", "Au", "Au", "Au", "Au", "Au", "Au", "Au", "Au", "Au", "Au", "Au", "Au", "Au", "Au", "Au", "Au", "Au", "Au", "Au", "Au", "Au", "Au", "Au", "Au", "Au", "Au", "Au", "Au", "Au", "Au", "Au", "Au", "Au", "Au", "Au", "Au", "Au", "Au", "Au", "Au", "Au", "Au", "Au", "Au", "Au", "Au", "Au", "Ca", "Au", "Au", "Au", "Au", "Au", "Au", "Au", "Au", "Au", "Au", "Au", "Au", "Au", "Au", "Au", "Au", "Au", "Au", "Au", "Au", "Au", "Au", "Au", "Au"], "cell": [[8.748961, 0.0, 0.0], [0.0, 9.672341, 0.0], [-1.45816, 0.322411, 20.203903]], "positions": [[1.460881, 0.786055, 15.919073], [1.461025, 3.433182, 17.024045], [0.006537, 1.267525, 18.377415], [0.009456, 3.914766, 19.522394], [2.926714, 1.459562, 0.639334], [2.929673, 4.062807, 1.799115], [1.466266, 1.889082, 3.170539], [1.505575, 4.490241, 4.286129], [0.002365, 2.984903, 14.543], [1.472778, 0.764992, 13.178398], [1.486708, 3.405601, 12.06918], [0.017521, 1.211288, 10.717714], [2.926891, 3.899224, 9.522105], [1.486635, 1.728159, 8.224488], [1.423697, 4.352237, 7.033657], [2.92913, 2.214829, 5.693476], [2.919179, 5.63049, 15.897497], [2.922966, 8.265194, 17.048582], [1.465164, 6.10253, 18.361861], [1.465877, 8.745713, 19.54323], [4.384226, 6.258512, 0.636099], [4.374653, 8.934336, 1.801713], [2.930854, 6.730648, 3.123509], [2.934032, 9.324923, 4.295116], [1.46711, 7.822021, 14.537972], [2.932726, 5.629721, 13.152152], [2.929079, 8.251075, 12.024769], [1.471918, 6.092298, 10.669486], [4.374091, 8.704431, 9.529734], [2.925988, 6.53282, 8.150054], [2.924779, 9.198692, 7.043225], [4.396687, 7.032645, 5.655734], [4.376303, 0.792864, 15.921884], [4.383408, 3.439863, 17.050839], [2.921428, 1.267715, 18.37801], [2.924589, 3.913447, 19.52255], [5.846571, 1.43073, 0.644298], [5.850073, 4.057526, 1.852077], [4.396892, 1.887843, 3.168063], [4.363062, 4.486943, 4.286573], [2.927657, 2.984329, 14.554964], [4.39158, 0.763934, 13.178809], [4.372083, 3.405113, 12.069051], [2.928293, 1.247892, 10.711679], [5.797767, 3.84342, 9.625997], [4.366257, 1.728363, 8.223669], [4.424219, 4.35403, 7.035833], [5.842772, 2.167764, 5.715195], [5.833106, 5.629014, 15.896385], [5.837847, 8.269199, 17.046228], [4.386515, 6.10469, 18.370479], [4.383726, 8.739992, 19.550522], [7.300554, 6.230841, 0.659516], [7.304486, 8.87455, 1.807374], [5.8303, 6.733196, 3.135563], [5.826874, 9.339301, 4.292978], [4.383982, 7.824714, 14.538783], [5.849132, 5.61471, 13.148454], [5.847715, 8.237805, 12.025213], [4.384438, 6.092222, 10.66974], [7.301329, 8.687727, 9.530007], [5.85357, 6.550824, 8.154623], [5.788451, 9.220547, 7.079792], [7.302632, 7.266433, 5.659597], [7.294083, 0.793453, 15.921624], [7.292097, 3.440656, 17.050458], [5.839491, 1.265263, 18.378454], [5.84155, 3.906564, 19.560108], [0.008768, 1.431965, 0.644928], [0.011454, 4.059302, 1.851722], [7.306707, 1.850856, 3.153031], [7.308224, 4.532119, 4.480941], [5.842837, 2.984078, 14.550335], [7.304725, 0.763246, 13.179407], [7.301937, 3.397761, 12.054566], [5.838721, 1.210631, 10.71628], [0.055761, 3.843007, 9.625724], [7.300621, 1.648441, 8.253145], [7.299264, 4.275959, 7.280441], [0.015467, 2.16439, 5.716688], [-0.000353, 5.630127, 15.897191], [0.003388, 8.265303, 17.045247], [7.290064, 6.104543, 18.369522], [7.29901, 8.738647, 19.548128], [1.47054, 6.25946, 0.634546], [1.483165, 8.935334, 1.803307], [0.03189, 6.733266, 3.133836], [0.040596, 9.337815, 4.294182], [7.297571, 7.820975, 14.536539], [0.016291, 5.614303, 13.150345], [0.010749, 8.237495, 12.027915], [7.303545, 6.064397, 10.665174], [1.480288, 8.704772, 9.530946], [-0.001554, 6.550076, 8.155314], [0.061327, 9.219444, 7.082991], [1.459289, 7.033903, 5.657481]]}}, {"cell": "Σ11(113) tilt boundary with one Ca", "site": "in place of one Au, 0.0 Å from site 2, with like sites only 2.92 Å apart, 12 neighbours at 2.92–2.99 Å and the next at 4.03", "energy_from_the_grain_eV": -0.085, "k_mesh": [4, 4, 2], "energy_eV": -1252355.4001571273, "stress_GPa": [[1.0707, 0.0138, -0.0509], [0.0138, 0.3959, -0.0189], [-0.0509, -0.0189, -0.5554]], "total_site_moment_bohr_magnetons": 0.0, "start_made_by": "relaxation in the learned potential PET-OMat", "start_angstrom": {"symbols": ["Au", "Ca", "Au", "Au", "Au", "Au", "Au", "Au", "Au", "Au", "Au", "Au", "Au", "Au", "Au", "Au", "Au", "Au", "Au", "Au", "Au", "Au", "Au", "Au", "Au", "Au", "Au", "Au", "Au", "Au", "Au", "Au", "Au", "Au", "Au", "Au", "Au", "Au", "Au", "Au", "Au", "Au", "Au", "Au", "Au", "Au", "Au", "Au", "Au", "Au", "Au", "Au", "Au", "Au", "Au", "Au", "Au", "Au", "Au", "Au", "Au", "Au", "Au", "Au", "Au", "Au", "Au", "Au", "Au", "Au", "Au", "Au", "Au", "Au", "Au", "Au", "Au", "Au", "Au", "Au", "Au", "Au", "Au", "Au", "Au", "Au", "Au", "Au", "Au", "Au", "Au", "Au", "Au", "Au", "Au", "Au"], "cell": [[8.748961, 0.0, 0.0], [0.0, 9.672341, 0.0], [-1.45816, 0.322411, 20.203903]], "positions": [[1.475524, 0.698051, 15.879289], [1.455761, 3.39057, 17.049938], [-0.010787, 1.186021, 18.408886], [-0.010195, 3.856224, 19.609688], [2.927123, 1.378169, 0.658125], [2.929249, 4.000002, 1.865186], [1.474668, 1.797588, 3.170464], [1.479753, 4.426731, 4.329851], [-0.010041, 3.025378, 14.480782], [1.464136, 0.839812, 13.149238], [1.472454, 3.477243, 11.996868], [0.010317, 1.30381, 10.68078], [2.928058, 3.938454, 9.523785], [1.469322, 1.766104, 8.186426], [1.463846, 4.404347, 7.065856], [2.928054, 2.206646, 5.679395], [2.933324, 5.659446, 15.875072], [2.940935, 8.24309, 17.073805], [1.465821, 6.092561, 18.393145], [1.472674, 8.71177, 19.600187], [4.387599, 6.191237, 0.678269], [4.390802, 8.828494, 1.849312], [2.931834, 6.640322, 3.177168], [2.931744, 9.264593, 4.31513], [1.465945, 7.787502, 14.506405], [2.94884, 5.660837, 13.130786], [2.928195, 8.318018, 12.034664], [1.472708, 6.152824, 10.673154], [4.380293, 8.778322, 9.529149], [2.924666, 6.608658, 8.182471], [2.92202, 9.241481, 7.058244], [4.384627, 7.047902, 5.683223], [4.365085, 0.832087, 15.913397], [4.386942, 3.437285, 17.04489], [2.946887, 1.188788, 18.404448], [2.942907, 3.85676, 19.607628], [5.853835, 1.345547, 0.676392], [5.858646, 3.982205, 1.891412], [4.387067, 1.796891, 3.168878], [4.390357, 4.426272, 4.324672], [2.930439, 3.021376, 14.48189], [4.392739, 0.848275, 13.154493], [4.406515, 3.480933, 11.983026], [2.928409, 1.305125, 10.679342], [5.840771, 3.943955, 9.507125], [4.383466, 1.766517, 8.182739], [4.376706, 4.405966, 7.057784], [5.843338, 2.208501, 5.685846], [5.826786, 5.671702, 15.891974], [5.845326, 8.282683, 17.049978], [4.374485, 6.03801, 18.375727], [4.408393, 8.645126, 19.586506], [7.30301, 6.150256, 0.672627], [7.304312, 8.806815, 1.856699], [5.849078, 6.635285, 3.180228], [5.845722, 9.263144, 4.318876], [4.392721, 7.911241, 14.529951], [5.852191, 5.689731, 13.148518], [5.841868, 8.31567, 12.015828], [4.385958, 6.154723, 10.671023], [7.302601, 8.77744, 9.531376], [5.840437, 6.610658, 8.185703], [5.839567, 9.241782, 7.060093], [7.300671, 7.052471, 5.686945], [7.33184, 0.834347, 15.913468], [7.274701, 3.437367, 17.045905], [5.844101, 1.217603, 18.389579], [5.841937, 3.840424, 19.583229], [-0.00162, 1.345804, 0.678941], [0.001907, 3.982455, 1.894053], [7.30512, 1.793736, 3.188915], [7.308519, 4.433391, 4.352608], [5.835372, 3.046012, 14.518415], [7.286171, 0.849276, 13.154516], [7.284668, 3.482012, 11.981812], [5.842777, 1.303959, 10.67245], [0.014963, 3.937733, 9.530276], [7.302179, 1.763982, 8.187905], [7.303079, 4.405513, 7.0786], [0.013705, 2.207035, 5.686856], [-0.029131, 5.661192, 15.874952], [0.000489, 8.246054, 17.070191], [7.307784, 6.038538, 18.374566], [7.28484, 8.643514, 19.587098], [1.46958, 6.191231, 0.678636], [1.46843, 8.828545, 1.849124], [0.015221, 6.634484, 3.181118], [0.018135, 9.263002, 4.319813], [7.286779, 7.912355, 14.528334], [0.007488, 5.660784, 13.130548], [0.007573, 8.316961, 12.034611], [7.305219, 6.154179, 10.67135], [1.468628, 8.777071, 9.536884], [0.011853, 6.611562, 8.186055], [0.008691, 9.242079, 7.061739], [1.4688, 7.047976, 5.682729]]}, "relaxed_by_dft_angstrom": {"symbols": ["Au", "Ca", "Au", "Au", "Au", "Au", "Au", "Au", "Au", "Au", "Au", "Au", "Au", "Au", "Au", "Au", "Au", "Au", "Au", "Au", "Au", "Au", "Au", "Au", "Au", "Au", "Au", "Au", "Au", "Au", "Au", "Au", "Au", "Au", "Au", "Au", "Au", "Au", "Au", "Au", "Au", "Au", "Au", "Au", "Au", "Au", "Au", "Au", "Au", "Au", "Au", "Au", "Au", "Au", "Au", "Au", "Au", "Au", "Au", "Au", "Au", "Au", "Au", "Au", "Au", "Au", "Au", "Au", "Au", "Au", "Au", "Au", "Au", "Au", "Au", "Au", "Au", "Au", "Au", "Au", "Au", "Au", "Au", "Au", "Au", "Au", "Au", "Au", "Au", "Au", "Au", "Au", "Au", "Au", "Au", "Au"], "cell": [[8.748961, 0.0, 0.0], [0.0, 9.672341, 0.0], [-1.45816, 0.322411, 20.203903]], "positions": [[1.468743, 0.73503, 15.878769], [1.463032, 3.409512, 17.055743], [-0.010974, 1.194146, 18.404189], [-0.009086, 3.850739, 19.608332], [2.927595, 1.367831, 0.66001], [2.928491, 3.991642, 1.864556], [1.476185, 1.789537, 3.173162], [1.479752, 4.423037, 4.326274], [0.00231, 3.036195, 14.48911], [1.468543, 0.839696, 13.149816], [1.472413, 3.482069, 12.009368], [0.009095, 1.30561, 10.685063], [2.923409, 3.937357, 9.525462], [1.466516, 1.76471, 8.189586], [1.464007, 4.404512, 7.064212], [2.928373, 2.206631, 5.684753], [2.947491, 5.674237, 15.889101], [2.932684, 8.2625, 17.065781], [1.46527, 6.089222, 18.392325], [1.468569, 8.707875, 19.595055], [4.385633, 6.183602, 0.67431], [4.390188, 8.817629, 1.846306], [2.931083, 6.635324, 3.177035], [2.932896, 9.260968, 4.316094], [1.467978, 7.800445, 14.515533], [2.948705, 5.668343, 13.145181], [2.92747, 8.314912, 12.029429], [1.469323, 6.146684, 10.68098], [4.378832, 8.774842, 9.526178], [2.922198, 6.609191, 8.185168], [2.92232, 9.241882, 7.059493], [4.387265, 7.046849, 5.681888], [4.364517, 0.841626, 15.910291], [4.391115, 3.442038, 17.054741], [2.945449, 1.196021, 18.403468], [2.940665, 3.853682, 19.607855], [5.852309, 1.338506, 0.673401], [5.855272, 3.975005, 1.890246], [4.383726, 1.790769, 3.170161], [4.391621, 4.42466, 4.323354], [2.932499, 3.038115, 14.492423], [4.393747, 0.850662, 13.150304], [4.402565, 3.482758, 11.987165], [2.926439, 1.307112, 10.681586], [5.839335, 3.942519, 9.506016], [4.38366, 1.767266, 8.183118], [4.375075, 4.407855, 7.058411], [5.845132, 2.204045, 5.684226], [5.834168, 5.669, 15.88904], [5.842971, 8.281977, 17.046201], [4.375724, 6.040911, 18.375469], [4.403795, 8.64161, 19.581573], [7.303146, 6.143174, 0.670773], [7.304475, 8.800125, 1.849588], [5.849537, 6.630279, 3.176074], [5.847336, 9.26206, 4.315027], [4.398625, 7.925048, 14.525392], [5.849334, 5.688303, 13.147734], [5.841373, 8.312773, 12.007778], [4.380986, 6.147422, 10.673535], [7.303004, 8.774759, 9.528385], [5.841086, 6.607088, 8.187615], [5.840237, 9.237912, 7.059448], [7.303409, 7.049643, 5.685629], [7.323803, 0.840757, 15.90997], [7.28417, 3.439855, 17.051831], [5.841971, 1.215051, 18.388639], [5.841865, 3.83747, 19.588249], [0.002343, 1.336803, 0.67492], [0.003228, 3.973491, 1.892988], [7.304044, 1.789152, 3.179833], [7.307231, 4.431544, 4.349677], [5.840945, 3.049012, 14.520474], [7.289659, 0.850725, 13.15004], [7.28562, 3.481946, 11.985687], [5.840869, 1.302077, 10.672079], [0.014686, 3.935581, 9.530177], [7.300305, 1.76384, 8.187701], [7.30395, 4.405193, 7.076458], [0.011719, 2.204065, 5.685825], [-0.027613, 5.672524, 15.885217], [0.003612, 8.2607, 17.065331], [7.304862, 6.038324, 18.373773], [7.283766, 8.640045, 19.580051], [1.469711, 6.182086, 0.673385], [1.468716, 8.81733, 1.848623], [0.013919, 6.627997, 3.176904], [0.01647, 9.259805, 4.316059], [7.284181, 7.924482, 14.523519], [0.001076, 5.665996, 13.142006], [0.007768, 8.313902, 12.032627], [7.304566, 6.146465, 10.672931], [1.466647, 8.775076, 9.537863], [0.012845, 6.609776, 8.187324], [0.009691, 9.240771, 7.06085], [1.471037, 7.046278, 5.680735]]}}, {"cell": "clean Σ5(100) twist boundary", "k_mesh": [4, 4, 2], "energy_eV": -1316346.947718376, "stress_GPa": [[1.8846, -0.038, -0.0541], [-0.038, 1.7833, 0.018], [-0.0541, 0.018, 0.1908]], "total_site_moment_bohr_magnetons": 0.0, "start_made_by": "relaxation in the learned potential PET-OMat", "start_angstrom": {"symbols": ["Au", "Au", "Au", "Au", "Au", "Au", "Au", "Au", "Au", "Au", "Au", "Au", "Au", "Au", "Au", "Au", "Au", "Au", "Au", "Au", "Au", "Au", "Au", "Au", "Au", "Au", "Au", "Au", "Au", "Au", "Au", "Au", "Au", "Au", "Au", "Au", "Au", "Au", "Au", "Au", "Au", "Au", "Au", "Au", "Au", "Au", "Au", "Au", "Au", "Au", "Au", "Au", "Au", "Au", "Au", "Au", "Au", "Au", "Au", "Au", "Au", "Au", "Au", "Au", "Au", "Au", "Au", "Au", "Au", "Au", "Au", "Au", "Au", "Au", "Au", "Au", "Au", "Au", "Au", "Au", "Au", "Au", "Au", "Au", "Au", "Au", "Au", "Au", "Au", "Au", "Au", "Au", "Au", "Au", "Au", "Au", "Au", "Au", "Au", "Au"], "cell": [[8.748961, -2.91632, 0.0], [2.91632, 8.748961, 0.0], [1.749792, -0.583264, 21.268301]], "positions": [[10.52832, 2.248546, 17.20622], [4.685574, 2.324675, 16.860195], [4.673985, 5.31329, 17.206249], [7.675675, 2.337467, 17.205697], [10.43812, -0.601266, 17.205359], [11.928068, 3.802462, 19.191777], [6.127068, 3.735578, 19.197805], [9.05504, 0.870618, 19.289798], [3.24663, 0.924336, 19.188972], [3.276237, 3.7679, 19.193999], [0.018773, 0.001207, 0.010574], [10.527249, -0.582976, 21.277035], [10.520151, 2.338549, 21.267928], [2.93247, 2.913242, 0.02152], [2.925372, 5.834768, 0.012413], [1.524553, 1.449329, 2.097671], [10.176384, 1.483891, 2.09545], [10.205991, 4.327455, 2.100476], [4.397581, 4.381173, 1.99965], [7.325553, 1.516214, 2.091643], [2.9243, 3.003246, 4.083229], [3.014501, 5.853057, 4.08409], [5.776946, 2.914324, 4.083752], [8.778636, -0.061499, 4.0832], [8.767047, 2.927117, 4.429254], [2.695462, 1.97962, 14.71824], [10.855504, 3.252784, 14.71735], [4.333188, 4.31359, 14.71738], [6.668658, 2.67314, 14.717902], [9.053063, 0.868845, 15.063404], [4.685056, 2.32728, 12.633801], [4.145741, 6.396571, 12.731822], [9.364015, -1.114792, 12.734627], [8.74641, 2.862464, 12.725794], [11.046468, 1.177823, 12.729601], [9.642631, -3.206745, 10.644724], [9.058894, 0.871101, 10.633778], [2.635133, 2.047729, 10.646564], [10.817488, 3.204062, 10.642885], [4.393726, 4.380691, 10.655671], [8.767564, 2.924512, 8.655648], [2.406153, 4.073968, 8.559848], [4.706211, 2.389328, 8.563655], [4.088606, 6.366584, 8.554822], [9.30688, -1.14478, 8.557627], [10.757159, 3.272172, 6.571209], [4.399557, 4.382946, 6.226045], [6.783963, 2.578652, 6.571547], [9.119432, 0.938202, 6.572069], [2.597117, 1.999008, 6.572098], [4.695679, -0.667775, 17.20622], [10.518215, 5.240995, 16.860195], [7.590305, -0.519351, 17.206249], [1.843034, -0.578853, 17.205697], [7.521799, 5.231375, 17.205359], [6.095427, 0.886142, 19.191777], [9.043388, -2.097063, 19.197805], [6.138719, 6.703259, 19.289798], [9.079271, 3.840657, 19.188972], [9.108878, 6.684221, 19.193999], [5.851414, 2.917528, 0.010574], [7.610928, 5.249665, 21.277035], [4.68751, -0.577771, 21.267928], [8.765111, 5.829563, 0.02152], [5.841692, 0.002127, 0.012413], [7.357194, 4.36565, 2.097671], [4.343743, -1.432429, 2.09545], [4.37335, 1.411135, 2.100476], [7.313901, -1.451468, 1.99965], [4.409232, 7.348855, 2.091643], [8.756941, 5.919566, 4.083229], [5.930821, 0.020416, 4.08409], [11.609587, 5.830644, 4.083752], [5.862316, 5.771142, 4.0832], [2.934406, 0.010796, 4.429254], [8.528103, 4.89594, 14.71824], [5.022863, 0.336463, 14.71735], [7.249509, -1.519051, 14.71738], [9.584978, -3.159501, 14.717902], [6.136743, 6.701486, 15.063404], [10.517697, 5.2436, 12.633801], [7.062061, 0.56393, 12.731822], [6.447695, 4.717849, 12.734627], [2.913769, -0.053857, 12.725794], [5.213827, -1.738497, 12.729601], [6.72631, 2.625896, 10.644724], [6.142574, 6.703742, 10.633778], [8.467774, 4.96405, 10.646564], [4.984847, 0.287742, 10.642885], [7.310047, -1.45195, 10.655671], [2.934923, 0.008191, 8.655648], [5.322473, -1.758673, 8.559848], [10.538852, 5.305648, 8.563655], [7.004926, 0.533943, 8.554822], [6.39056, 4.687861, 8.557627], [4.924518, 0.355851, 6.571209], [7.315878, -1.449695, 6.226045], [3.867642, 8.411293, 6.571547], [6.203112, 6.770843, 6.572069], [8.429758, 4.915328, 6.572098]]}, "relaxed_by_dft_angstrom": {"symbols": ["Au", "Au", "Au", "Au", "Au", "Au", "Au", "Au", "Au", "Au", "Au", "Au", "Au", "Au", "Au", "Au", "Au", "Au", "Au", "Au", "Au", "Au", "Au", "Au", "Au", "Au", "Au", "Au", "Au", "Au", "Au", "Au", "Au", "Au", "Au", "Au", "Au", "Au", "Au", "Au", "Au", "Au", "Au", "Au", "Au", "Au", "Au", "Au", "Au", "Au", "Au", "Au", "Au", "Au", "Au", "Au", "Au", "Au", "Au", "Au", "Au", "Au", "Au", "Au", "Au", "Au", "Au", "Au", "Au", "Au", "Au", "Au", "Au", "Au", "Au", "Au", "Au", "Au", "Au", "Au", "Au", "Au", "Au", "Au", "Au", "Au", "Au", "Au", "Au", "Au", "Au", "Au", "Au", "Au", "Au", "Au", "Au", "Au", "Au", "Au"], "cell": [[8.748961, -2.91632, 0.0], [2.91632, 8.748961, 0.0], [1.749792, -0.583264, 21.268301]], "positions": [[10.526207, 2.264002, 17.208182], [4.684093, 2.327112, 16.847706], [4.674184, 5.304876, 17.207951], [7.659124, 2.337966, 17.210229], [10.451172, -0.59909, 17.207412], [11.932421, 3.810074, 19.191038], [6.125629, 3.748337, 19.205041], [9.05925, 0.8701, 19.289341], [3.245659, 0.915497, 19.188831], [3.271506, 3.769402, 19.191925], [0.018774, 0.001207, 0.010574], [10.532606, -0.584734, 21.27878], [10.524332, 2.340078, 21.271041], [2.928289, 2.911713, 0.018408], [2.920015, 5.836526, 0.010669], [1.5202, 1.441717, 2.098411], [10.181115, 1.48239, 2.097524], [10.206961, 4.336295, 2.100617], [4.393371, 4.381691, 2.000107], [7.326992, 1.503454, 2.084407], [2.926414, 2.98779, 4.081267], [3.001449, 5.850881, 4.082037], [5.793497, 2.913825, 4.07922], [8.778437, -0.053084, 4.081498], [8.768527, 2.92468, 4.441743], [2.686326, 1.989192, 14.716188], [10.850295, 3.246172, 14.715649], [4.344153, 4.324686, 14.715418], [6.682198, 2.663608, 14.71337], [9.05571, 0.869907, 15.075893], [4.681378, 2.329391, 12.634258], [4.146825, 6.405272, 12.732562], [9.359488, -1.122446, 12.734768], [8.755216, 2.871808, 12.718558], [11.051153, 1.176186, 12.731675], [9.642631, -3.206745, 10.644724], [9.061322, 0.867369, 10.63689], [2.629792, 2.049537, 10.64482], [10.822828, 3.202255, 10.644629], [4.391299, 4.384423, 10.652558], [8.771243, 2.922401, 8.655191], [2.401467, 4.075605, 8.557774], [4.697404, 2.379983, 8.570891], [4.093133, 6.374237, 8.554681], [9.305796, -1.153481, 8.556887], [10.766295, 3.262599, 6.573261], [4.396911, 4.381885, 6.213555], [6.770423, 2.588183, 6.576078], [9.108468, 0.927105, 6.574031], [2.602325, 2.005619, 6.5738], [4.693566, -0.652319, 17.208182], [10.516734, 5.243432, 16.847706], [7.590505, -0.527765, 17.207951], [1.826484, -0.578354, 17.210229], [7.534852, 5.233551, 17.207412], [6.09978, 0.893754, 19.191038], [9.041949, -2.084303, 19.205041], [6.142929, 6.702741, 19.289341], [9.0783, 3.831817, 19.188831], [9.104147, 6.685722, 19.191925], [5.851414, 2.917528, 0.010574], [7.616285, 5.247906, 21.27878], [4.691691, -0.576242, 21.271041], [8.760929, 5.828033, 0.018408], [5.836336, 0.003885, 0.010669], [7.352841, 4.358038, 2.098411], [4.348474, -1.433931, 2.097524], [4.374321, 1.419974, 2.100617], [7.309692, -1.450949, 2.000107], [4.410671, 7.336095, 2.084407], [8.759055, 5.90411, 4.081267], [5.917769, 0.018241, 4.082037], [11.626137, 5.830146, 4.07922], [5.862116, 5.779556, 4.081498], [2.935887, 0.008359, 4.441743], [8.518966, 4.905513, 14.716188], [5.017655, 0.329852, 14.715649], [7.260473, -1.507954, 14.715418], [9.598518, -3.169032, 14.71337], [6.139389, 6.702547, 15.075893], [10.514018, 5.245711, 12.634258], [7.063145, 0.572632, 12.732562], [6.443167, 4.710195, 12.734768], [2.922576, -0.044512, 12.718558], [5.218513, -1.740134, 12.731675], [6.72631, 2.625896, 10.644724], [6.145001, 6.700009, 10.63689], [8.462433, 4.965857, 10.64482], [4.990188, 0.285934, 10.644629], [7.307619, -1.448218, 10.652558], [2.938603, 0.00608, 8.655191], [5.317788, -1.757035, 8.557774], [10.530045, 5.296304, 8.570891], [7.009453, 0.541597, 8.554681], [6.389475, 4.67916, 8.556887], [4.933654, 0.346279, 6.573261], [7.313232, -1.450756, 6.213555], [3.854103, 8.420824, 6.576078], [6.192147, 6.759746, 6.574031], [8.434966, 4.92194, 6.5738]]}}, {"cell": "Σ5(100) twist boundary with one Ca", "site": "in place of one Au, with the grains slid, 12 neighbours at 3.04–3.09 Å and the next at 3.98", "energy_from_the_grain_eV": -0.592, "k_mesh": [4, 4, 2], "energy_eV": -1305007.7543071578, "stress_GPa": [[1.2247, -0.0203, -0.0604], [-0.0203, 1.1501, 0.0089], [-0.0604, 0.0089, -0.3691]], "total_site_moment_bohr_magnetons": 0.0, "start_made_by": "relaxation in the learned potential PET-OMat", "start_angstrom": {"symbols": ["Au", "Au", "Au", "Au", "Au", "Au", "Au", "Au", "Au", "Au", "Au", "Au", "Au", "Au", "Au", "Au", "Au", "Au", "Au", "Au", "Ca", "Au", "Au", "Au", "Au", "Au", "Au", "Au", "Au", "Au", "Au", "Au", "Au", "Au", "Au", "Au", "Au", "Au", "Au", "Au", "Au", "Au", "Au", "Au", "Au", "Au", "Au", "Au", "Au", "Au", "Au", "Au", "Au", "Au", "Au", "Au", "Au", "Au", "Au", "Au", "Au", "Au", "Au", "Au", "Au", "Au", "Au", "Au", "Au", "Au", "Au", "Au", "Au", "Au", "Au", "Au", "Au", "Au", "Au", "Au", "Au", "Au", "Au", "Au", "Au", "Au", "Au", "Au", "Au", "Au", "Au", "Au", "Au", "Au", "Au", "Au", "Au", "Au", "Au", "Au"], "cell": [[8.748961, -2.91632, 0.0], [2.91632, 8.748961, 0.0], [1.749792, -0.583264, 21.268301]], "positions": [[10.146614, 2.916835, 17.200885], [4.416834, 2.850649, 17.203156], [4.396583, 5.821732, 16.865535], [7.28662, 2.996538, 17.211388], [10.33189, 0.020268, 17.202395], [11.747056, 4.364194, 19.169036], [5.818827, 4.409438, 19.204928], [8.757653, 1.404481, 19.174312], [2.934925, 1.459492, 19.289504], [2.961502, 4.434803, 19.189307], [-0.291041, 0.589123, -0.017006], [10.220968, 0.01326, 21.258082], [10.245956, 2.941484, 21.249598], [2.65091, 3.511307, -0.003363], [2.651961, 6.441642, -0.001842], [1.17387, 2.09122, 2.044158], [9.993567, 2.066936, 2.045685], [9.923215, 5.033331, 2.103827], [4.12236, 4.919311, 2.047493], [7.02971, 2.0423, 1.980131], [2.653547, 3.4941, 4.355027], [2.677494, 6.606472, 4.093211], [5.775717, 3.490047, 4.0996], [8.30424, 0.63791, 4.088588], [8.633487, 3.418864, 4.123989], [2.922422, 1.471499, 15.060663], [11.144813, 2.553846, 14.717035], [4.730411, 3.847711, 14.719718], [6.956277, 1.969357, 14.727925], [9.293058, 0.349368, 14.737047], [4.904948, 1.766917, 12.741575], [4.380192, 5.829746, 12.640804], [9.679072, -1.766373, 12.739387], [9.077246, 2.392741, 12.736379], [11.366762, 0.531597, 12.723353], [9.925823, -3.784884, 10.68262], [9.350851, 0.294602, 10.643708], [2.916901, 1.46497, 10.631643], [11.093727, 2.618583, 10.64262], [4.672399, 3.786045, 10.638276], [9.014598, 2.346027, 8.572934], [2.629591, 3.507172, 8.608887], [5.00803, 1.728297, 8.585251], [4.404536, 5.890003, 8.578612], [9.619706, -1.805122, 8.572964], [11.065473, 2.621787, 6.589427], [4.673633, 3.82962, 6.581967], [7.004924, 2.052116, 6.278738], [9.337224, 0.24102, 6.589778], [2.972594, 1.474282, 6.596965], [4.321296, 0.022005, 17.21196], [10.249617, 5.749375, 17.178763], [7.31251, -0.008431, 16.863148], [1.465969, 0.080143, 17.199119], [7.409826, 5.856263, 17.192433], [5.909602, 1.455402, 19.201496], [8.728439, -1.433061, 19.177089], [5.848639, 7.241225, 19.172468], [8.775079, 4.380535, 19.268418], [8.800657, 7.352528, 19.162878], [5.582671, 3.504283, -0.01105], [7.34643, 5.848456, 21.252536], [4.408896, -0.00892, 21.255379], [8.487996, 6.422593, -0.007272], [5.565317, 0.567186, -0.006747], [7.080475, 4.986928, 2.094903], [4.144419, -0.914039, 2.099895], [4.066283, 2.050913, 2.043674], [6.969277, -0.894859, 2.106256], [4.117558, 7.875115, 1.979241], [8.479719, 6.406986, 4.443148], [5.418145, 0.692475, 4.108206], [11.516602, 6.571112, 4.115304], [5.48564, 6.304473, 4.098904], [2.62756, 0.415084, 4.108237], [8.750751, 4.382652, 15.058281], [5.303903, -0.366826, 14.724292], [7.65615, -1.97022, 14.71492], [9.872621, -3.858994, 14.718632], [6.361654, 6.171426, 14.731582], [10.747637, 4.679848, 12.745848], [7.30687, 0.017272, 12.652991], [6.759969, 4.049695, 12.751622], [3.231307, -0.516487, 12.747298], [5.53557, -2.388877, 12.745773], [7.008402, 2.048971, 10.68116], [6.427728, 6.106198, 10.686418], [8.771073, 4.370042, 10.667913], [5.242507, -0.285472, 10.689527], [7.600574, -2.024448, 10.677701], [3.185308, -0.594822, 8.618102], [5.546646, -2.323115, 8.689884], [10.837057, 4.672787, 8.624704], [7.29574, 0.053755, 8.616671], [6.728925, 4.032353, 8.618811], [5.235643, -0.353194, 6.601273], [7.529516, -2.007525, 6.591543], [4.091156, 7.890213, 6.278178], [6.47168, 6.082396, 6.60834], [8.793579, 4.443788, 6.61231]]}, "relaxed_by_dft_angstrom": {"symbols": ["Au", "Au", "Au", "Au", "Au", "Au", "Au", "Au", "Au", "Au", "Au", "Au", "Au", "Au", "Au", "Au", "Au", "Au", "Au", "Au", "Ca", "Au", "Au", "Au", "Au", "Au", "Au", "Au", "Au", "Au", "Au", "Au", "Au", "Au", "Au", "Au", "Au", "Au", "Au", "Au", "Au", "Au", "Au", "Au", "Au", "Au", "Au", "Au", "Au", "Au", "Au", "Au", "Au", "Au", "Au", "Au", "Au", "Au", "Au", "Au", "Au", "Au", "Au", "Au", "Au", "Au", "Au", "Au", "Au", "Au", "Au", "Au", "Au", "Au", "Au", "Au", "Au", "Au", "Au", "Au", "Au", "Au", "Au", "Au", "Au", "Au", "Au", "Au", "Au", "Au", "Au", "Au", "Au", "Au", "Au", "Au", "Au", "Au", "Au", "Au"], "cell": [[8.748961, -2.91632, 0.0], [2.91632, 8.748961, 0.0], [1.749792, -0.583264, 21.268301]], "positions": [[10.156154, 2.903158, 17.202523], [4.410586, 2.862386, 17.219021], [4.397493, 5.836224, 16.84964], [7.298787, 2.984963, 17.208666], [10.302013, 0.01897, 17.202955], [11.734663, 4.353029, 19.165812], [5.818486, 4.405159, 19.193039], [8.75268, 1.419029, 19.188768], [2.939556, 1.467455, 19.290594], [2.961395, 4.42346, 19.19321], [-0.296446, 0.588918, -0.014757], [10.218329, 0.01384, 21.261672], [10.241579, 2.942057, 21.250188], [2.661279, 3.51547, 0.000197], [2.650227, 6.435561, 0.000866], [1.194379, 2.090156, 2.040885], [9.981817, 2.054342, 2.049421], [9.918602, 5.015376, 2.100278], [4.115532, 4.92748, 2.056522], [7.023486, 2.058306, 1.989766], [2.649173, 3.50743, 4.366672], [2.686651, 6.58508, 4.09714], [5.731186, 3.488573, 4.107672], [8.324404, 0.627806, 4.093745], [8.615209, 3.435534, 4.097628], [2.937413, 1.455897, 15.075919], [11.142407, 2.571394, 14.721267], [4.722559, 3.833306, 14.723508], [6.960804, 1.991533, 14.727462], [9.305285, 0.334918, 14.714976], [4.915737, 1.765221, 12.743521], [4.371549, 5.822069, 12.641381], [9.688357, -1.752974, 12.740927], [9.06374, 2.373153, 12.745979], [11.373906, 0.539429, 12.72417], [9.923923, -3.78249, 10.677159], [9.349185, 0.295336, 10.646368], [2.926993, 1.45901, 10.637073], [11.077288, 2.62055, 10.644039], [4.678126, 3.780638, 10.645764], [9.001642, 2.342752, 8.575202], [2.634937, 3.503573, 8.620199], [5.019553, 1.738659, 8.577377], [4.393625, 5.876548, 8.591375], [9.623536, -1.79332, 8.575081], [11.067533, 2.632614, 6.60031], [4.676542, 3.820338, 6.607707], [7.017101, 2.044707, 6.260495], [9.345121, 0.270252, 6.601327], [2.956779, 1.46407, 6.604376], [4.334763, 0.006295, 17.20802], [10.242398, 5.762398, 17.195973], [7.31899, 0.002133, 16.847391], [1.481652, 0.068188, 17.198317], [7.371694, 5.85415, 17.196816], [5.901555, 1.448014, 19.199383], [8.739611, -1.440904, 19.16752], [5.843228, 7.258268, 19.18837], [8.770691, 4.391488, 19.267828], [8.808764, 7.347968, 19.158582], [5.570712, 3.510136, -0.008637], [7.337994, 5.852443, 21.252663], [4.41499, -0.01155, 21.253869], [8.49339, 6.427332, -0.007681], [5.571367, 0.564492, -0.004586], [7.073485, 4.988644, 2.086284], [4.14085, -0.914931, 2.095727], [4.069514, 2.045807, 2.050829], [6.985658, -0.890492, 2.100207], [4.112925, 7.889434, 1.987609], [8.481692, 6.427206, 4.450838], [5.444978, 0.673483, 4.099438], [11.48504, 6.555464, 4.102247], [5.50131, 6.304626, 4.093187], [2.628373, 0.431624, 4.096723], [8.761217, 4.368491, 15.074478], [5.305554, -0.342785, 14.720356], [7.642162, -1.990828, 14.715882], [9.874566, -3.838749, 14.721755], [6.376847, 6.166334, 14.709037], [10.756866, 4.674453, 12.747996], [7.299601, 0.005633, 12.647989], [6.765588, 4.068449, 12.747894], [3.222192, -0.535305, 12.750359], [5.542365, -2.38071, 12.738709], [7.004939, 2.050952, 10.676372], [6.425151, 6.109793, 10.682829], [8.776774, 4.364014, 10.670528], [5.230061, -0.285906, 10.681483], [7.607709, -2.034861, 10.682689], [3.183257, -0.601926, 8.612881], [5.555245, -2.328439, 8.682388], [10.838121, 4.686655, 8.613752], [7.283769, 0.028581, 8.626038], [6.73653, 4.054012, 8.615091], [5.225621, -0.335333, 6.595243], [7.545899, -1.999556, 6.594602], [4.103088, 7.879922, 6.254806], [6.473628, 6.091119, 6.602914], [8.797029, 4.429177, 6.599991]]}}, {"cell": "Σ5(100) twist boundary with one Ca", "site": "in place of one Au, 0.1 Å from site 3, 12 neighbours at 2.91–3.09 Å and the next at 3.88", "energy_from_the_grain_eV": -0.219, "k_mesh": [4, 4, 2], "energy_eV": -1305007.3820362755, "stress_GPa": [[1.2524, 0.0478, -0.0443], [0.0478, 1.1403, -0.1703], [-0.0443, -0.1703, -0.3442]], "total_site_moment_bohr_magnetons": 0.0, "start_made_by": "relaxation in the learned potential PET-OMat", "start_angstrom": {"symbols": ["Au", "Au", "Au", "Au", "Au", "Au", "Au", "Au", "Au", "Au", "Au", "Au", "Au", "Au", "Au", "Au", "Au", "Au", "Au", "Au", "Au", "Au", "Au", "Au", "Au", "Au", "Au", "Au", "Au", "Au", "Au", "Au", "Au", "Au", "Au", "Au", "Au", "Au", "Au", "Au", "Au", "Au", "Au", "Au", "Au", "Au", "Au", "Au", "Au", "Au", "Au", "Au", "Au", "Au", "Au", "Au", "Au", "Au", "Au", "Au", "Au", "Au", "Au", "Au", "Au", "Au", "Au", "Au", "Au", "Ca", "Au", "Au", "Au", "Au", "Au", "Au", "Au", "Au", "Au", "Au", "Au", "Au", "Au", "Au", "Au", "Au", "Au", "Au", "Au", "Au", "Au", "Au", "Au", "Au", "Au", "Au", "Au", "Au", "Au", "Au"], "cell": [[8.748961, -2.91632, 0.0], [2.91632, 8.748961, 0.0], [1.749792, -0.583264, 21.268301]], "positions": [[10.576087, 2.195547, 17.159835], [4.691855, 2.314366, 16.843962], [4.713586, 5.248406, 17.228758], [7.691563, 2.299804, 17.181248], [10.440639, -0.673878, 17.175436], [11.958712, 3.726533, 19.188282], [6.153942, 3.683021, 19.208063], [9.072917, 0.827256, 19.268133], [3.256255, 0.856199, 19.165665], [3.269732, 3.692087, 19.156542], [0.047494, -0.055582, -0.01949], [10.539291, -0.627923, 21.25188], [10.49921, 2.278979, 21.271353], [2.930417, 2.8352, -0.008179], [2.915817, 5.746833, 0.010664], [1.495091, 1.437463, 2.072798], [10.144056, 1.462578, 2.099545], [10.181671, 4.283124, 2.091214], [4.356467, 4.235838, 2.02663], [7.292002, 1.389334, 2.100539], [2.879558, 2.898996, 4.076565], [2.930745, 5.707289, 4.12261], [5.711995, 2.707708, 4.117783], [8.754392, -0.106524, 4.134128], [8.701384, 2.891604, 4.435922], [2.713953, 2.058703, 14.695994], [10.84823, 3.312379, 14.718417], [4.336593, 4.388907, 14.707324], [6.679333, 2.736333, 14.722122], [9.063718, 0.887938, 15.055594], [4.694874, 2.395008, 12.638208], [4.152502, 6.48931, 12.747217], [9.372042, -1.054083, 12.737358], [8.755408, 2.943635, 12.722316], [11.055375, 1.258306, 12.728427], [9.651307, -3.112093, 10.656975], [9.063738, 0.957307, 10.652774], [2.638402, 2.142433, 10.650059], [10.825931, 3.296148, 10.653181], [4.387421, 4.47456, 10.667597], [8.772936, 3.013046, 8.665934], [2.392259, 4.206286, 8.568668], [4.70107, 2.477406, 8.595623], [4.088796, 6.481302, 8.565202], [9.300888, -1.037174, 8.59745], [10.748784, 3.418526, 6.571353], [4.355111, 4.418246, 6.263738], [6.773495, 2.732462, 6.604987], [9.103044, 1.025674, 6.571705], [2.599609, 2.122029, 6.643373], [4.707958, -0.702076, 17.192488], [10.525727, 5.23854, 16.838116], [7.595229, -0.549327, 17.194196], [1.836067, -0.653048, 17.215933], [7.549932, 5.179385, 17.208002], [6.116966, 0.854783, 19.146755], [9.04451, -2.136029, 19.159521], [6.171402, 6.634633, 19.308841], [9.127066, 3.75418, 19.135234], [9.121521, 6.623816, 19.172738], [5.823217, 2.795376, 0.020151], [7.641415, 5.116789, 21.248532], [4.733577, -0.649487, 21.235916], [8.805541, 5.733758, -0.035103], [5.873689, -0.086456, -0.010504], [7.257659, 4.229136, 2.103009], [4.462434, -1.63092, 2.020475], [4.313369, 1.202005, 2.131019], [7.395219, -1.547487, 2.011042], [4.468603, 7.237936, 2.157844], [8.754004, 5.768067, 4.0666], [5.876086, -0.161235, 4.089177], [11.572051, 5.734061, 4.159919], [5.901101, 5.60182, 4.181384], [2.89367, 0.046439, 4.507634], [8.524288, 4.973271, 14.704099], [5.02888, 0.373601, 14.72991], [7.269928, -1.465473, 14.692702], [9.622838, -3.094133, 14.733958], [6.14607, 6.718949, 15.075293], [10.526061, 5.309376, 12.636339], [7.07143, 0.650339, 12.746805], [6.444094, 4.783397, 12.739557], [2.933328, 0.025651, 12.722938], [5.222532, -1.664173, 12.728997], [6.731143, 2.724165, 10.655816], [6.143904, 6.788085, 10.651406], [8.462537, 5.059051, 10.64935], [4.999365, 0.378477, 10.654369], [7.304093, -1.358243, 10.670883], [2.954728, 0.092173, 8.668879], [5.303173, -1.627963, 8.565148], [10.520026, 5.400625, 8.605934], [7.013725, 0.655521, 8.569894], [6.376186, 4.797567, 8.58434], [4.958182, 0.487602, 6.558243], [7.279667, -1.3733, 6.288666], [3.852371, 8.563148, 6.635791], [6.171407, 6.862011, 6.561822], [8.412649, 5.040569, 6.626853]]}, "relaxed_by_dft_angstrom": {"symbols": ["Au", "Au", "Au", "Au", "Au", "Au", "Au", "Au", "Au", "Au", "Au", "Au", "Au", "Au", "Au", "Au", "Au", "Au", "Au", "Au", "Au", "Au", "Au", "Au", "Au", "Au", "Au", "Au", "Au", "Au", "Au", "Au", "Au", "Au", "Au", "Au", "Au", "Au", "Au", "Au", "Au", "Au", "Au", "Au", "Au", "Au", "Au", "Au", "Au", "Au", "Au", "Au", "Au", "Au", "Au", "Au", "Au", "Au", "Au", "Au", "Au", "Au", "Au", "Au", "Au", "Au", "Au", "Au", "Au", "Ca", "Au", "Au", "Au", "Au", "Au", "Au", "Au", "Au", "Au", "Au", "Au", "Au", "Au", "Au", "Au", "Au", "Au", "Au", "Au", "Au", "Au", "Au", "Au", "Au", "Au", "Au", "Au", "Au", "Au", "Au"], "cell": [[8.748961, -2.91632, 0.0], [2.91632, 8.748961, 0.0], [1.749792, -0.583264, 21.268301]], "positions": [[10.576878, 2.19902, 17.161204], [4.691824, 2.31427, 16.844897], [4.711361, 5.254309, 17.225116], [7.690297, 2.303145, 17.184676], [10.438922, -0.673101, 17.174485], [11.959186, 3.727146, 19.192367], [6.14695, 3.679227, 19.204379], [9.069846, 0.822734, 19.267534], [3.256978, 0.856401, 19.167809], [3.267909, 3.691236, 19.155084], [0.047893, -0.052147, -0.014854], [10.536759, -0.629759, 21.250413], [10.501715, 2.276433, 21.269284], [2.931656, 2.836566, -0.005458], [2.915974, 5.753502, 0.015046], [1.500615, 1.43732, 2.076595], [10.150345, 1.466023, 2.094819], [10.184726, 4.286378, 2.093911], [4.361401, 4.241985, 2.019077], [7.300147, 1.393693, 2.098463], [2.8929, 2.897655, 4.071449], [2.932018, 5.703599, 4.120835], [5.720095, 2.719712, 4.108824], [8.766811, -0.105702, 4.131206], [8.704306, 2.891142, 4.435315], [2.714101, 2.059671, 14.695142], [10.849617, 3.313076, 14.71534], [4.339221, 4.388827, 14.707465], [6.681226, 2.735243, 14.72189], [9.061816, 0.893166, 15.059628], [4.69482, 2.401331, 12.635869], [4.150859, 6.489468, 12.745901], [9.369043, -1.050613, 12.734702], [8.755674, 2.948214, 12.720414], [11.052172, 1.257376, 12.730195], [9.652659, -3.114184, 10.652361], [9.062656, 0.957241, 10.649967], [2.63611, 2.141474, 10.648704], [10.824624, 3.296123, 10.653694], [4.385312, 4.474835, 10.667299], [8.773892, 3.013212, 8.666845], [2.392132, 4.197231, 8.569192], [4.699033, 2.477094, 8.589433], [4.089465, 6.475677, 8.567321], [9.299308, -1.045874, 8.593464], [10.752854, 3.410234, 6.573998], [4.360413, 4.419089, 6.263314], [6.775584, 2.716549, 6.600001], [9.104592, 1.023562, 6.576239], [2.590973, 2.113134, 6.631367], [4.707666, -0.701149, 17.195379], [10.530331, 5.239423, 16.840297], [7.590874, -0.547312, 17.19567], [1.838469, -0.649799, 17.214664], [7.548199, 5.181634, 17.207542], [6.117353, 0.849723, 19.156628], [9.039727, -2.138104, 19.159227], [6.16824, 6.632892, 19.31109], [9.125563, 3.754164, 19.139206], [9.116392, 6.62087, 19.179267], [5.829368, 2.800411, 0.017638], [7.632751, 5.118985, 21.257933], [4.725326, -0.655087, 21.247592], [8.800491, 5.735303, -0.02705], [5.868808, -0.08713, -0.004468], [7.266718, 4.235165, 2.10205], [4.447019, -1.621542, 2.030065], [4.323046, 1.206815, 2.125841], [7.394859, -1.542645, 2.005162], [4.45822, 7.248783, 2.172277], [8.74417, 5.786777, 4.069801], [5.894171, -0.149569, 4.088495], [11.556724, 5.745206, 4.160666], [5.895599, 5.606742, 4.171955], [2.898852, 0.018806, 4.497168], [8.529163, 4.970572, 14.706073], [5.024077, 0.374181, 14.72862], [7.267495, -1.461327, 14.693786], [9.622929, -3.090592, 14.73261], [6.147392, 6.722557, 15.075724], [10.528567, 5.316522, 12.634943], [7.068114, 0.652066, 12.745925], [6.442771, 4.786301, 12.740758], [2.931937, 0.030782, 12.720484], [5.218902, -1.665356, 12.731076], [6.730306, 2.722021, 10.655051], [6.141764, 6.789445, 10.64968], [8.461037, 5.057548, 10.652553], [4.996016, 0.377547, 10.655491], [7.301725, -1.357675, 10.67118], [2.956983, 0.09344, 8.663296], [5.302259, -1.639447, 8.567909], [10.522002, 5.401361, 8.602472], [7.010227, 0.651421, 8.572941], [6.376985, 4.787436, 8.584209], [4.952663, 0.479065, 6.557239], [7.287156, -1.368412, 6.296452], [3.860036, 8.544382, 6.626161], [6.178713, 6.850497, 6.564969], [8.416493, 5.026169, 6.622481]]}}, {"cell": "Σ5(100) twist boundary with one Ca", "site": "in place of one Au, 0.1 Å from site 4, with like sites only 2.85 Å apart, 12 neighbours at 2.91–3.08 Å and the next at 3.88", "energy_from_the_grain_eV": -0.185, "k_mesh": [4, 4, 2], "energy_eV": -1305007.3479162357, "stress_GPa": [[1.1612, -0.0596, -0.142], [-0.0596, 1.2242, -0.1237], [-0.142, -0.1237, -0.346]], "total_site_moment_bohr_magnetons": 0.0, "start_made_by": "relaxation in the learned potential PET-OMat", "start_angstrom": {"symbols": ["Au", "Au", "Au", "Au", "Au", "Au", "Au", "Au", "Au", "Au", "Au", "Au", "Au", "Au", "Au", "Au", "Au", "Au", "Au", "Au", "Au", "Au", "Au", "Au", "Au", "Au", "Au", "Au", "Au", "Au", "Au", "Au", "Au", "Au", "Au", "Au", "Au", "Au", "Au", "Au", "Au", "Au", "Au", "Au", "Au", "Au", "Au", "Au", "Au", "Au", "Au", "Au", "Au", "Au", "Au", "Au", "Au", "Au", "Au", "Au", "Au", "Au", "Au", "Au", "Au", "Au", "Au", "Au", "Au", "Au", "Au", "Au", "Au", "Au", "Au", "Au", "Au", "Au", "Au", "Au", "Au", "Au", "Ca", "Au", "Au", "Au", "Au", "Au", "Au", "Au", "Au", "Au", "Au", "Au", "Au", "Au", "Au", "Au", "Au", "Au"], "cell": [[8.748961, -2.91632, 0.0], [2.91632, 8.748961, 0.0], [1.749792, -0.583264, 21.268301]], "positions": [[10.616287, 2.364015, 17.267309], [4.747444, 2.336773, 16.904622], [4.75083, 5.388607, 17.187499], [7.770735, 2.459914, 17.210641], [10.543217, -0.464427, 17.233764], [12.032872, 3.913093, 19.20094], [6.199142, 3.836701, 19.214682], [9.122148, 0.947915, 19.299388], [3.307885, 1.002555, 19.215125], [3.363435, 3.864983, 19.216649], [0.084344, 0.084389, 0.021979], [10.59778, -0.503445, 21.293428], [10.593494, 2.409163, 21.27393], [2.997503, 2.98126, 0.024385], [2.987058, 5.913911, 0.024981], [1.582448, 1.499865, 2.081553], [10.242974, 1.551086, 2.109001], [10.261205, 4.390524, 2.100103], [4.438169, 4.442675, 2.006281], [7.386358, 1.553726, 2.094463], [2.985251, 3.025751, 4.069242], [3.051583, 5.913635, 4.109044], [5.838285, 2.969516, 4.062638], [8.844858, -0.023284, 4.064591], [8.76433, 2.939416, 4.430723], [2.626792, 1.758259, 14.758009], [10.779175, 3.127825, 14.700844], [4.202876, 4.192406, 14.822134], [6.661226, 2.502934, 14.755274], [9.092067, 0.803424, 15.067941], [4.620729, 2.193867, 12.66365], [3.933652, 6.313428, 12.651474], [9.317593, -1.237263, 12.748029], [8.74418, 2.818046, 12.707803], [11.047542, 1.013133, 12.74317], [9.555537, -3.261323, 10.621788], [9.035543, 0.814208, 10.632746], [2.567354, 1.950351, 10.660756], [10.719153, 3.157878, 10.586397], [4.287455, 4.299055, 10.625068], [8.688575, 2.888669, 8.640106], [2.31278, 4.019679, 8.508721], [4.605217, 2.330728, 8.559137], [3.999879, 6.328108, 8.53972], [9.251618, -1.188536, 8.542723], [10.680743, 3.223656, 6.552523], [4.361151, 4.369601, 6.221189], [6.680761, 2.564676, 6.587951], [8.99293, 0.914988, 6.572576], [2.496013, 1.988989, 6.509731], [4.768377, -0.550671, 17.280766], [10.592023, 5.296631, 16.923181], [7.656217, -0.444005, 17.202239], [1.896036, -0.432714, 17.193226], [7.62091, 5.354408, 17.264619], [6.196191, 0.995031, 19.206819], [9.115485, -1.982448, 19.216711], [6.190825, 6.784405, 19.300368], [9.153035, 3.91605, 19.225764], [9.187802, 6.779894, 19.229152], [5.921209, 2.996263, 0.025073], [7.677957, 5.325238, 21.294841], [4.757222, -0.509668, 21.276352], [8.829513, 5.898653, 0.02874], [5.902211, 0.082283, 0.025589], [7.410492, 4.416789, 2.091839], [4.40541, -1.372165, 2.117334], [4.436308, 1.471023, 2.099973], [7.347874, -1.390361, 2.005511], [4.465815, 7.383581, 2.092223], [8.803676, 5.933346, 4.08817], [5.973993, 0.073963, 4.108219], [11.665783, 5.891107, 4.048058], [5.915755, 5.808393, 4.083872], [2.945941, 0.01407, 4.41926], [8.514545, 4.794873, 14.800995], [5.014336, 0.23489, 14.71133], [7.254518, -1.562689, 14.765671], [9.524568, -3.346929, 14.717657], [6.203141, 6.723463, 15.142996], [10.385419, 5.222619, 12.642017], [7.081561, 0.538116, 12.726877], [6.337548, 4.6647, 12.822408], [2.840609, -0.262221, 12.744654], [5.235669, -1.760987, 12.708344], [6.657489, 2.554388, 10.643161], [6.058727, 6.654643, 10.594223], [8.389994, 4.932206, 10.617565], [4.91908, 0.224555, 10.622465], [7.267256, -1.477368, 10.628723], [2.859768, 0.00306, 8.615612], [5.252966, -1.791023, 8.545269], [10.466139, 5.279057, 8.514584], [6.935074, 0.490799, 8.535853], [6.313397, 4.63095, 8.574897], [4.857329, 0.316717, 6.552453], [7.290876, -1.469354, 6.206362], [3.796522, 8.363852, 6.548049], [6.115113, 6.734394, 6.601998], [8.342462, 4.904841, 6.549853]]}, "relaxed_by_dft_angstrom": {"symbols": ["Au", "Au", "Au", "Au", "Au", "Au", "Au", "Au", "Au", "Au", "Au", "Au", "Au", "Au", "Au", "Au", "Au", "Au", "Au", "Au", "Au", "Au", "Au", "Au", "Au", "Au", "Au", "Au", "Au", "Au", "Au", "Au", "Au", "Au", "Au", "Au", "Au", "Au", "Au", "Au", "Au", "Au", "Au", "Au", "Au", "Au", "Au", "Au", "Au", "Au", "Au", "Au", "Au", "Au", "Au", "Au", "Au", "Au", "Au", "Au", "Au", "Au", "Au", "Au", "Au", "Au", "Au", "Au", "Au", "Au", "Au", "Au", "Au", "Au", "Au", "Au", "Au", "Au", "Au", "Au", "Au", "Au", "Ca", "Au", "Au", "Au", "Au", "Au", "Au", "Au", "Au", "Au", "Au", "Au", "Au", "Au", "Au", "Au", "Au", "Au"], "cell": [[8.748961, -2.91632, 0.0], [2.91632, 8.748961, 0.0], [1.749792, -0.583264, 21.268301]], "positions": [[10.609907, 2.347583, 17.258439], [4.745453, 2.342751, 16.899908], [4.748609, 5.379017, 17.194409], [7.765552, 2.455484, 17.210241], [10.53404, -0.480506, 17.232293], [12.025374, 3.901544, 19.200091], [6.197723, 3.832934, 19.217767], [9.116959, 0.948752, 19.30059], [3.311181, 0.999321, 19.210512], [3.356166, 3.85665, 19.217636], [0.083076, 0.081746, 0.023645], [10.594792, -0.505859, 21.290261], [10.591971, 2.407444, 21.274778], [2.997699, 2.98173, 0.02699], [2.98814, 5.915335, 0.024325], [1.582484, 1.502544, 2.083215], [10.243588, 1.550557, 2.104616], [10.261436, 4.392347, 2.101754], [4.441006, 4.447414, 2.005241], [7.385254, 1.561404, 2.096957], [2.98113, 3.033875, 4.068242], [3.049839, 5.918788, 4.108798], [5.836128, 2.974073, 4.065207], [8.843055, -0.018946, 4.0654], [8.774794, 2.938291, 4.430402], [2.6299, 1.780187, 14.748287], [10.790258, 3.144782, 14.70387], [4.20701, 4.202859, 14.812267], [6.655431, 2.507862, 14.752497], [9.091023, 0.804256, 15.063616], [4.619985, 2.202826, 12.657765], [3.9458, 6.31122, 12.66165], [9.310003, -1.227146, 12.74783], [8.740108, 2.822211, 12.708792], [11.039127, 1.025938, 12.742436], [9.553828, -3.261937, 10.627185], [9.031528, 0.813997, 10.63081], [2.565513, 1.953403, 10.661261], [10.718588, 3.157648, 10.592203], [4.291, 4.29911, 10.634557], [8.685062, 2.887339, 8.643633], [2.31502, 4.018583, 8.517688], [4.610505, 2.324693, 8.563772], [4.004893, 6.325977, 8.548764], [9.258086, -1.190411, 8.537527], [10.689705, 3.222673, 6.562744], [4.363364, 4.370414, 6.219403], [6.683448, 2.549729, 6.583873], [9.007475, 0.913697, 6.573702], [2.517437, 1.990174, 6.514426], [4.774902, -0.563613, 17.267718], [10.591982, 5.302385, 16.927822], [7.661125, -0.44772, 17.206934], [1.897803, -0.44714, 17.192743], [7.612146, 5.343565, 17.257857], [6.191163, 0.989284, 19.204697], [9.115084, -1.990808, 19.221354], [6.189099, 6.787322, 19.296371], [9.155579, 3.915577, 19.222301], [9.183331, 6.773557, 19.227061], [5.918425, 2.996194, 0.025171], [7.675201, 5.326216, 21.289894], [4.756686, -0.508739, 21.27415], [8.831426, 5.899419, 0.031661], [5.901716, 0.081542, 0.02848], [7.411326, 4.419039, 2.089867], [4.4083, -1.373985, 2.11126], [4.434408, 1.472181, 2.103857], [7.352572, -1.386101, 2.008256], [4.467621, 7.39436, 2.094905], [8.799509, 5.93449, 4.090434], [5.972966, 0.0766, 4.108602], [11.661326, 5.893407, 4.054012], [5.912921, 5.812927, 4.077675], [2.956536, 0.016724, 4.419195], [8.525094, 4.797008, 14.796712], [4.999983, 0.243551, 14.706655], [7.23728, -1.5554, 14.763117], [9.51699, -3.322266, 14.718235], [6.183636, 6.703707, 15.132222], [10.386361, 5.226546, 12.63671], [7.073889, 0.543226, 12.723113], [6.346435, 4.668061, 12.822784], [2.83029, -0.248074, 12.74234], [5.222653, -1.757594, 12.708704], [6.658421, 2.559518, 10.645942], [6.059258, 6.650724, 10.605861], [8.390643, 4.93483, 10.616779], [4.918204, 0.227795, 10.624813], [7.267148, -1.478801, 10.629187], [2.856346, -0.005275, 8.62127], [5.252569, -1.794373, 8.549969], [10.474187, 5.283186, 8.509627], [6.941824, 0.480652, 8.534766], [6.311488, 4.626997, 8.57325], [4.862091, 0.30568, 6.562119], [7.293097, -1.4747, 6.203151], [3.814279, 8.359163, 6.545089], [6.126775, 6.723723, 6.599111], [8.348796, 4.892828, 6.552263]]}}], "run_times": ["r²SCAN equation of state in the DFT code (1 atoms): 14 s on 16 vCPUs (Intel Xeon).", "vibrations with the learned potential PET-OMat (108 atoms): 68 s on 16 vCPUs (Intel Xeon).", "search for sites, and vibrations, with the learned potential PET-OMat, 4 runs (96 to 108 atoms): 107 to 264 s each on 16 vCPUs (AMD EPYC, Intel Xeon).", "r²SCAN relaxation, 7 runs (96 to 108 atoms): 143 to 914 s each on 16 vCPUs (AMD EPYC, Intel Xeon).", "search for the boundary's structure with the learned potential PET-OMat, 3 runs (96 to 100 atoms): 54 to 71 s each on 16 vCPUs (AMD EPYC, Intel Xeon).", "r²SCAN relaxation, 7 runs (96 to 100 atoms): 173 to 790 s each on 60 vCPUs (AMD EPYC, Intel Xeon)."]}